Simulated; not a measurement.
{"material": "I in Mo at 600 K", "family": "solutes at the grain boundaries of liners, plugs and other chip metals", "design": {"metal": "Mo", "solute": "I", "kelvin": 600}, "subject": "A solute's segregation to high-angle grain boundaries of a metal", "method": "The DFT code: r²SCAN with PAW at 420 eV and Gaussian smearing of 0.2 eV, extrapolated to none, with spin where the host is Co, and a starting spin on solutes that may keep one. One solute lies in a crystal of 96 to 128 atoms, or at one of three high-angle boundaries in a periodic bicrystal of 80 to 112. The learned potential PET-OMat (or PET-MAD, for Ti, and for O and F in Co, Mo and W) picks up to four sites at each, and DFT relaxes them. The boundaries' widths, the harmonic vibrations and the thermal expansion come from such a potential. White and Coghlan's isotherm combines the sites. Each energy is corrected, from DFT's stress, for the strain that the cell would release if the grain could swell or the boundary widen. The boundary's stiffness is the potential's.", "check_against_measurements": {"summary": "No usable free energy of one solute was found measured in any of these metals, so the checks are on others. On fourteen pairs in Cu, Ni, Al, Pt and Nb, the change between two solutes was 0.28 eV off, against 0.46 for predicting no change, and on ten in Fe it was 0.55 against 0.35, mostly since P and S were 1.1 and 0.7 eV too strong, with nearly every large change in the right direction. The measured values were about 0.6 of ours, so the error grows with the strength. Four pairs in hcp metals were checked, which is too few for a verdict. Ca and Y in Mg (−0.37 and −0.25 eV) were near the −0.32 and −0.27 that we derived from single boundaries' profiles (Mouhib 2024, whose own value from the peak is about −0.16, and Robson 2016). Co and Cr in Zr were too strong by 1.2 and 0.5 eV, against tracer diffusion's −0.07 and 0 (Corvalán Moya 2007), and the cause is unchecked. In an as-grown Ru film, which needn't be at equilibrium, one impurity that segregates in our calculation wasn't enriched at the boundaries (Wang and co-workers). Nothing checks the deepest site or the added volume, and the clean boundaries' energies, which the reports print, failed a check against hot metals, by threefold in W and Mo.", "properties": {"free energy of segregation to the boundaries": {"bar": "unchecked", "least_change_taken_as_resolved": "0.7 eV"}}, "failed": {"a clean boundary's energy": "an error in a change of 0.60 in the logarithm, against a bar of 0.30 and 0.50 for predicting no change"}}, "limits": "Three ordered boundaries stand for a polycrystal's. The sites fill independently, so solutes neither attract nor repel one another, beyond their own images 5 to 10 Å away. Whether the solute would dissolve or precipitate isn't tested. A site is set aside if the boundary rebuilds around it and stays so without the solute. In the small cell one grain can slide about 1 Å towards a solute. Such sites are kept, and their number is rough. A solute with no preference comes out near −0.05 eV, since the sites that are counted can make several monolayers. The boundaries in Ti, hcp Co and Au include twins or other boundaries of low energy, since some that are more general rebuild in the potential. r²SCAN in the DFT code gives hcp Co a fault of −75 mJ/m², against a measured 27 (Korner 1983), and magnetises Pd, which is held nonmagnetic here. The causes are unchecked. A solute with spin starts from one state in each cell, and no lower one is sought. In test cells of non-magnetic metals, of which only Cu's had a grain boundary, other starts lowered none by more than 0.13 eV, except Co in Au (0.7 eV). At the twist boundaries of Ti and hcp Co, the k-mesh lacks some of the cell's symmetry along its long axis, which the DFT code may warn of. The effect wasn't measured.", "values": [{"property": "volume that one dissolved atom adds", "value": 4.682, "unit": "Å³"}, {"property": "free energy of segregation to the boundaries", "value": -1.698, "unit": "eV"}, {"property": "segregation energy at the deepest site that was calculated", "value": -2.3, "unit": "eV"}], "free_energy_of_segregation_eV_by_kelvin": {"400": -1.724, "500": -1.717, "600": -1.698, "700": -1.672, "800": -1.642, "900": -1.612}, "report": "Mo is bcc here, with a = 3.151 Å and a bulk modulus of 271 GPa.\nIn the grain, I (in place of one Mo, 14 neighbours at 2.78–3.20 Å and the next at 4.47) changes the volume by +4.68 Å³, or +30% of one Mo atom's. The learned potential PET-OMat relaxed that cell, and r²SCAN relaxed it further.\nThe energy to move one I from the grain to each site, without vibrations, so that a negative one attracts it. The learned potential PET-OMat picked and first relaxed these sites, and r²SCAN in the DFT code relaxed them further wherever its forces asked for that. A site's number names a place in that clean boundary, and is the same for every solute in this metal. Its count can take in other sites that are nearly alike.\n  Σ3(111) tilt, clean 2.05 J/m² at 0 K:\n    -1.72 eV, counted as 5.8 sites/nm² (in place of one Mo, 0.0 Å from site 3, 14 neighbours at 2.83–3.38 Å and the next at 4.45)\n    -1.34 eV, counted as 11.6 sites/nm² (in place of one Mo, 0.2 Å from site 2, 13 neighbours at 2.69–3.34 Å and the next at 3.76)\n    -0.97 eV, counted as 11.6 sites/nm² (in place of one Mo, 0.1 Å from site 1, with like sites only 2.45 Å apart, 11 neighbours at 2.52–3.13 Å and the next at 3.95)\n  Σ5(310) tilt, clean 1.83 J/m² at 0 K:\n    -1.56 eV, counted as 6.4 sites/nm² (in place of one Mo, 0.3 Å from site 1, 14 neighbours at 2.65–3.54 Å and the next at 3.97)\n    -1.29 eV, counted as 12.7 sites/nm² (in place of one Mo, 0.1 Å from site 2, with like sites only 2.54 Å apart, 13 neighbours at 2.59–3.48 Å and the next at 3.95)\n    -0.74 eV, counted as 12.7 sites/nm² (in place of one Mo, 0.1 Å from site 3, 13 neighbours at 2.66–3.29 Å and the next at 3.92)\n  Σ5(210) tilt, clean 2.24 J/m² at 0 K:\n    -2.30 eV, counted as 4.5 sites/nm² (in place of one Mo, 0.2 Å from site 3, 12 neighbours at 2.62–3.46 Å and the next at 3.87)\n    -2.09 eV, counted as 4.5 sites/nm² (in place of one Mo, 0.2 Å from site 4, 12 neighbours at 2.60–3.38 Å and the next at 3.87)\n    Sites set aside, since the metal stayed rebuilt in the potential once the solute was gone: 1.\nTo the three boundaries together, at 600 K and a quarter of a monolayer, the free energy of segregation is -1.70 eV. It would be -1.72 without the vibrations and thermal expansion, which are the learned potential's, on the structures that it relaxed.", "cells": [{"cell": "clean grain", "k_mesh": [6, 6, 6], "energy_eV": -635852.1504372944, "stress_GPa": [[0.0661, 0.0, -0.0], [0.0, 0.0661, 0.0], [-0.0, 0.0, 0.0661]], "total_site_moment_bohr_magnetons": 0.0, "start_made_by": "the ideal lattice", "start_angstrom": {"symbols": ["Mo", "Mo", "Mo", "Mo", "Mo", "Mo", "Mo", "Mo", "Mo", "Mo", "Mo", "Mo", "Mo", "Mo", "Mo", "Mo", "Mo", "Mo", "Mo", "Mo", "Mo", "Mo", "Mo", "Mo", "Mo", "Mo", "Mo", "Mo", "Mo", "Mo", "Mo", "Mo", "Mo", "Mo", "Mo", "Mo", "Mo", "Mo", "Mo", "Mo", "Mo", "Mo", "Mo", "Mo", "Mo", "Mo", "Mo", "Mo", "Mo", "Mo", "Mo", "Mo", "Mo", "Mo", "Mo", "Mo", "Mo", "Mo", "Mo", "Mo", "Mo", "Mo", "Mo", "Mo", "Mo", "Mo", "Mo", "Mo", "Mo", "Mo", "Mo", "Mo", "Mo", "Mo", "Mo", "Mo", "Mo", "Mo", "Mo", "Mo", "Mo", "Mo", "Mo", "Mo", "Mo", "Mo", "Mo", "Mo", "Mo", "Mo", "Mo", "Mo", "Mo", "Mo", "Mo", "Mo", "Mo", "Mo", "Mo", "Mo", "Mo", "Mo", "Mo", "Mo", "Mo", "Mo", "Mo", "Mo", "Mo", "Mo", "Mo", "Mo", "Mo", "Mo", "Mo", "Mo", "Mo", "Mo", "Mo", "Mo", "Mo", "Mo", "Mo", "Mo", "Mo", "Mo", "Mo", "Mo"], "cell": [[12.6044, 0.0, 0.0], [0.0, 12.6044, 0.0], [0.0, 0.0, 12.6044]], "positions": [[0.0, 0.0, 0.0], [1.57555, 1.57555, 1.57555], [0.0, 0.0, 3.1511], [1.57555, 1.57555, 4.72665], [0.0, 0.0, 6.3022], [1.57555, 1.57555, 7.87775], [0.0, 0.0, 9.4533], [1.57555, 1.57555, 11.02885], [0.0, 3.1511, 0.0], [1.57555, 4.72665, 1.57555], [0.0, 3.1511, 3.1511], [1.57555, 4.72665, 4.72665], [0.0, 3.1511, 6.3022], [1.57555, 4.72665, 7.87775], [0.0, 3.1511, 9.4533], [1.57555, 4.72665, 11.02885], [0.0, 6.3022, 0.0], [1.57555, 7.87775, 1.57555], [0.0, 6.3022, 3.1511], [1.57555, 7.87775, 4.72665], [0.0, 6.3022, 6.3022], [1.57555, 7.87775, 7.87775], [0.0, 6.3022, 9.4533], [1.57555, 7.87775, 11.02885], [0.0, 9.4533, 0.0], [1.57555, 11.02885, 1.57555], [0.0, 9.4533, 3.1511], [1.57555, 11.02885, 4.72665], [0.0, 9.4533, 6.3022], [1.57555, 11.02885, 7.87775], [0.0, 9.4533, 9.4533], [1.57555, 11.02885, 11.02885], [3.1511, 0.0, 0.0], [4.72665, 1.57555, 1.57555], [3.1511, 0.0, 3.1511], [4.72665, 1.57555, 4.72665], [3.1511, 0.0, 6.3022], [4.72665, 1.57555, 7.87775], [3.1511, 0.0, 9.4533], [4.72665, 1.57555, 11.02885], [3.1511, 3.1511, 0.0], [4.72665, 4.72665, 1.57555], [3.1511, 3.1511, 3.1511], [4.72665, 4.72665, 4.72665], [3.1511, 3.1511, 6.3022], [4.72665, 4.72665, 7.87775], [3.1511, 3.1511, 9.4533], [4.72665, 4.72665, 11.02885], [3.1511, 6.3022, 0.0], [4.72665, 7.87775, 1.57555], [3.1511, 6.3022, 3.1511], [4.72665, 7.87775, 4.72665], [3.1511, 6.3022, 6.3022], [4.72665, 7.87775, 7.87775], [3.1511, 6.3022, 9.4533], [4.72665, 7.87775, 11.02885], [3.1511, 9.4533, 0.0], [4.72665, 11.02885, 1.57555], [3.1511, 9.4533, 3.1511], [4.72665, 11.02885, 4.72665], [3.1511, 9.4533, 6.3022], [4.72665, 11.02885, 7.87775], [3.1511, 9.4533, 9.4533], [4.72665, 11.02885, 11.02885], [6.3022, 0.0, 0.0], [7.87775, 1.57555, 1.57555], [6.3022, 0.0, 3.1511], [7.87775, 1.57555, 4.72665], [6.3022, 0.0, 6.3022], [7.87775, 1.57555, 7.87775], [6.3022, 0.0, 9.4533], [7.87775, 1.57555, 11.02885], [6.3022, 3.1511, 0.0], [7.87775, 4.72665, 1.57555], [6.3022, 3.1511, 3.1511], [7.87775, 4.72665, 4.72665], [6.3022, 3.1511, 6.3022], [7.87775, 4.72665, 7.87775], [6.3022, 3.1511, 9.4533], [7.87775, 4.72665, 11.02885], [6.3022, 6.3022, 0.0], [7.87775, 7.87775, 1.57555], [6.3022, 6.3022, 3.1511], [7.87775, 7.87775, 4.72665], [6.3022, 6.3022, 6.3022], [7.87775, 7.87775, 7.87775], [6.3022, 6.3022, 9.4533], [7.87775, 7.87775, 11.02885], [6.3022, 9.4533, 0.0], [7.87775, 11.02885, 1.57555], [6.3022, 9.4533, 3.1511], [7.87775, 11.02885, 4.72665], [6.3022, 9.4533, 6.3022], [7.87775, 11.02885, 7.87775], [6.3022, 9.4533, 9.4533], [7.87775, 11.02885, 11.02885], [9.4533, 0.0, 0.0], [11.02885, 1.57555, 1.57555], [9.4533, 0.0, 3.1511], [11.02885, 1.57555, 4.72665], [9.4533, 0.0, 6.3022], [11.02885, 1.57555, 7.87775], [9.4533, 0.0, 9.4533], [11.02885, 1.57555, 11.02885], [9.4533, 3.1511, 0.0], [11.02885, 4.72665, 1.57555], [9.4533, 3.1511, 3.1511], [11.02885, 4.72665, 4.72665], [9.4533, 3.1511, 6.3022], [11.02885, 4.72665, 7.87775], [9.4533, 3.1511, 9.4533], [11.02885, 4.72665, 11.02885], [9.4533, 6.3022, 0.0], [11.02885, 7.87775, 1.57555], [9.4533, 6.3022, 3.1511], [11.02885, 7.87775, 4.72665], [9.4533, 6.3022, 6.3022], [11.02885, 7.87775, 7.87775], [9.4533, 6.3022, 9.4533], [11.02885, 7.87775, 11.02885], [9.4533, 9.4533, 0.0], [11.02885, 11.02885, 1.57555], [9.4533, 9.4533, 3.1511], [11.02885, 11.02885, 4.72665], [9.4533, 9.4533, 6.3022], [11.02885, 11.02885, 7.87775], [9.4533, 9.4533, 9.4533], [11.02885, 11.02885, 11.02885]]}, "relaxed_by_dft_angstrom": {"symbols": ["Mo", "Mo", "Mo", "Mo", "Mo", "Mo", "Mo", "Mo", "Mo", "Mo", "Mo", "Mo", "Mo", "Mo", "Mo", "Mo", "Mo", "Mo", "Mo", "Mo", "Mo", "Mo", "Mo", "Mo", "Mo", "Mo", "Mo", "Mo", "Mo", "Mo", "Mo", "Mo", "Mo", "Mo", "Mo", "Mo", "Mo", "Mo", "Mo", "Mo", "Mo", "Mo", "Mo", "Mo", "Mo", "Mo", "Mo", "Mo", "Mo", "Mo", "Mo", "Mo", "Mo", "Mo", "Mo", "Mo", "Mo", "Mo", "Mo", "Mo", "Mo", "Mo", "Mo", "Mo", "Mo", "Mo", "Mo", "Mo", "Mo", "Mo", "Mo", "Mo", "Mo", "Mo", "Mo", "Mo", "Mo", "Mo", "Mo", "Mo", "Mo", "Mo", "Mo", "Mo", "Mo", "Mo", "Mo", "Mo", "Mo", "Mo", "Mo", "Mo", "Mo", "Mo", "Mo", "Mo", "Mo", "Mo", "Mo", "Mo", "Mo", "Mo", "Mo", "Mo", "Mo", "Mo", "Mo", "Mo", "Mo", "Mo", "Mo", "Mo", "Mo", "Mo", "Mo", "Mo", "Mo", "Mo", "Mo", "Mo", "Mo", "Mo", "Mo", "Mo", "Mo", "Mo", "Mo", "Mo"], "cell": [[12.6044, 0.0, 0.0], [0.0, 12.6044, 0.0], [0.0, 0.0, 12.6044]], "positions": [[0.0, 0.0, 0.0], [1.57555, 1.57555, 1.57555], [0.0, 0.0, 3.1511], [1.57555, 1.57555, 4.72665], [0.0, 0.0, 6.3022], [1.57555, 1.57555, 7.87775], [0.0, 0.0, 9.4533], [1.57555, 1.57555, 11.02885], [0.0, 3.1511, 0.0], [1.57555, 4.72665, 1.57555], [0.0, 3.1511, 3.1511], [1.57555, 4.72665, 4.72665], [0.0, 3.1511, 6.3022], [1.57555, 4.72665, 7.87775], [0.0, 3.1511, 9.4533], [1.57555, 4.72665, 11.02885], [0.0, 6.3022, 0.0], [1.57555, 7.87775, 1.57555], [0.0, 6.3022, 3.1511], [1.57555, 7.87775, 4.72665], [0.0, 6.3022, 6.3022], [1.57555, 7.87775, 7.87775], [0.0, 6.3022, 9.4533], [1.57555, 7.87775, 11.02885], [0.0, 9.4533, 0.0], [1.57555, 11.02885, 1.57555], [0.0, 9.4533, 3.1511], [1.57555, 11.02885, 4.72665], [0.0, 9.4533, 6.3022], [1.57555, 11.02885, 7.87775], [0.0, 9.4533, 9.4533], [1.57555, 11.02885, 11.02885], [3.1511, 0.0, 0.0], [4.72665, 1.57555, 1.57555], [3.1511, 0.0, 3.1511], [4.72665, 1.57555, 4.72665], [3.1511, 0.0, 6.3022], [4.72665, 1.57555, 7.87775], [3.1511, 0.0, 9.4533], [4.72665, 1.57555, 11.02885], [3.1511, 3.1511, 0.0], [4.72665, 4.72665, 1.57555], [3.1511, 3.1511, 3.1511], [4.72665, 4.72665, 4.72665], [3.1511, 3.1511, 6.3022], [4.72665, 4.72665, 7.87775], [3.1511, 3.1511, 9.4533], [4.72665, 4.72665, 11.02885], [3.1511, 6.3022, 0.0], [4.72665, 7.87775, 1.57555], [3.1511, 6.3022, 3.1511], [4.72665, 7.87775, 4.72665], [3.1511, 6.3022, 6.3022], [4.72665, 7.87775, 7.87775], [3.1511, 6.3022, 9.4533], [4.72665, 7.87775, 11.02885], [3.1511, 9.4533, 0.0], [4.72665, 11.02885, 1.57555], [3.1511, 9.4533, 3.1511], [4.72665, 11.02885, 4.72665], [3.1511, 9.4533, 6.3022], [4.72665, 11.02885, 7.87775], [3.1511, 9.4533, 9.4533], [4.72665, 11.02885, 11.02885], [6.3022, 0.0, 0.0], [7.87775, 1.57555, 1.57555], [6.3022, 0.0, 3.1511], [7.87775, 1.57555, 4.72665], [6.3022, 0.0, 6.3022], [7.87775, 1.57555, 7.87775], [6.3022, 0.0, 9.4533], [7.87775, 1.57555, 11.02885], [6.3022, 3.1511, 0.0], [7.87775, 4.72665, 1.57555], [6.3022, 3.1511, 3.1511], [7.87775, 4.72665, 4.72665], [6.3022, 3.1511, 6.3022], [7.87775, 4.72665, 7.87775], [6.3022, 3.1511, 9.4533], [7.87775, 4.72665, 11.02885], [6.3022, 6.3022, 0.0], [7.87775, 7.87775, 1.57555], [6.3022, 6.3022, 3.1511], [7.87775, 7.87775, 4.72665], [6.3022, 6.3022, 6.3022], [7.87775, 7.87775, 7.87775], [6.3022, 6.3022, 9.4533], [7.87775, 7.87775, 11.02885], [6.3022, 9.4533, 0.0], [7.87775, 11.02885, 1.57555], [6.3022, 9.4533, 3.1511], [7.87775, 11.02885, 4.72665], [6.3022, 9.4533, 6.3022], [7.87775, 11.02885, 7.87775], [6.3022, 9.4533, 9.4533], [7.87775, 11.02885, 11.02885], [9.4533, 0.0, 0.0], [11.02885, 1.57555, 1.57555], [9.4533, 0.0, 3.1511], [11.02885, 1.57555, 4.72665], [9.4533, 0.0, 6.3022], [11.02885, 1.57555, 7.87775], [9.4533, 0.0, 9.4533], [11.02885, 1.57555, 11.02885], [9.4533, 3.1511, 0.0], [11.02885, 4.72665, 1.57555], [9.4533, 3.1511, 3.1511], [11.02885, 4.72665, 4.72665], [9.4533, 3.1511, 6.3022], [11.02885, 4.72665, 7.87775], [9.4533, 3.1511, 9.4533], [11.02885, 4.72665, 11.02885], [9.4533, 6.3022, 0.0], [11.02885, 7.87775, 1.57555], [9.4533, 6.3022, 3.1511], [11.02885, 7.87775, 4.72665], [9.4533, 6.3022, 6.3022], [11.02885, 7.87775, 7.87775], [9.4533, 6.3022, 9.4533], [11.02885, 7.87775, 11.02885], [9.4533, 9.4533, 0.0], [11.02885, 11.02885, 1.57555], [9.4533, 9.4533, 3.1511], [11.02885, 11.02885, 4.72665], [9.4533, 9.4533, 6.3022], [11.02885, 11.02885, 7.87775], [9.4533, 9.4533, 9.4533], [11.02885, 11.02885, 11.02885]]}}, {"cell": "grain with one I", "site": "in place of one Mo, 14 neighbours at 2.78–3.20 Å and the next at 4.47", "energy_from_the_grain_eV": 0.0, "k_mesh": [6, 6, 6], "energy_eV": -638408.7401844335, "stress_GPa": [[-0.5671, -0.0, -0.0], [-0.0, -0.5671, -0.0], [-0.0, -0.0, -0.5671]], "total_site_moment_bohr_magnetons": 0.0, "start_made_by": "relaxation in the learned potential PET-OMat", "start_angstrom": {"symbols": ["I", "Mo", "Mo", "Mo", "Mo", "Mo", "Mo", "Mo", "Mo", "Mo", "Mo", "Mo", "Mo", "Mo", "Mo", "Mo", "Mo", "Mo", "Mo", "Mo", "Mo", "Mo", "Mo", "Mo", "Mo", "Mo", "Mo", "Mo", "Mo", "Mo", "Mo", "Mo", "Mo", "Mo", "Mo", "Mo", "Mo", "Mo", "Mo", "Mo", "Mo", "Mo", "Mo", "Mo", "Mo", "Mo", "Mo", "Mo", "Mo", "Mo", "Mo", "Mo", "Mo", "Mo", "Mo", "Mo", "Mo", "Mo", "Mo", "Mo", "Mo", "Mo", "Mo", "Mo", "Mo", "Mo", "Mo", "Mo", "Mo", "Mo", "Mo", "Mo", "Mo", "Mo", "Mo", "Mo", "Mo", "Mo", "Mo", "Mo", "Mo", "Mo", "Mo", "Mo", "Mo", "Mo", "Mo", "Mo", "Mo", "Mo", "Mo", "Mo", "Mo", "Mo", "Mo", "Mo", "Mo", "Mo", "Mo", "Mo", "Mo", "Mo", "Mo", "Mo", "Mo", "Mo", "Mo", "Mo", "Mo", "Mo", "Mo", "Mo", "Mo", "Mo", "Mo", "Mo", "Mo", "Mo", "Mo", "Mo", "Mo", "Mo", "Mo", "Mo", "Mo", "Mo", "Mo", "Mo"], "cell": [[12.6044, 0.0, 0.0], [0.0, 12.6044, 0.0], [0.0, 0.0, 12.6044]], "positions": [[0.000457, 0.001355, 0.004553], [1.597464, 1.598362, 1.601559], [0.000457, 0.001355, 3.207439], [1.580409, 1.581307, 4.739951], [0.000457, 0.001355, 6.306753], [1.580409, 1.581307, 7.873554], [0.000457, 0.001355, 9.406066], [1.597464, 1.598362, 11.011946], [0.000457, 3.204242, 0.004553], [1.580409, 4.736754, 1.584505], [0.000457, 3.157538, 3.160735], [1.576822, 4.728545, 4.731742], [0.000457, 3.153329, 6.306753], [1.576822, 4.728545, 7.881763], [0.000457, 3.157538, 9.45277], [1.580409, 4.736754, 11.029001], [0.000457, 6.303555, 0.004553], [1.580409, 7.870357, 1.584505], [0.000457, 6.303555, 3.156526], [1.576822, 7.878566, 4.731742], [0.000457, 6.303555, 6.306753], [1.576822, 7.878566, 7.881763], [0.000457, 6.303555, 9.456979], [1.580409, 7.870357, 11.029001], [0.000457, 9.402869, 0.004553], [1.597464, 11.008749, 1.601559], [0.000457, 9.449573, 3.160735], [1.580409, 11.025804, 4.739951], [0.000457, 9.453782, 6.306753], [1.580409, 11.025804, 7.873554], [0.000457, 9.449573, 9.45277], [1.597464, 11.008749, 11.011946], [3.203344, 0.001355, 0.004553], [4.735856, 1.581307, 1.584505], [3.15664, 0.001355, 3.160735], [4.727647, 1.57772, 4.731742], [3.152431, 0.001355, 6.306753], [4.727647, 1.57772, 7.881763], [3.15664, 0.001355, 9.45277], [4.735856, 1.581307, 11.029001], [3.15664, 3.157538, 0.004553], [4.727647, 4.728545, 1.580917], [3.151836, 3.152734, 3.155931], [4.729875, 4.730773, 4.733971], [3.152143, 3.153041, 6.306753], [4.729875, 4.730773, 7.879535], [3.151836, 3.152734, 9.457574], [4.727647, 4.728545, 11.032588], [3.152431, 6.303555, 0.004553], [4.727647, 7.878566, 1.580917], [3.152143, 6.303555, 3.156238], [4.729875, 7.876337, 4.733971], [3.152409, 6.303555, 6.306753], [4.729875, 7.876337, 7.879535], [3.152143, 6.303555, 9.457268], [4.727647, 7.878566, 11.032588], [3.15664, 9.449573, 0.004553], [4.735856, 11.025804, 1.584505], [3.151836, 9.454377, 3.155931], [4.727647, 11.029391, 4.731742], [3.152143, 9.45407, 6.306753], [4.727647, 11.029391, 7.881763], [3.151836, 9.454377, 9.457574], [4.735856, 11.025804, 11.029001], [6.302657, 0.001355, 0.004553], [7.869459, 1.581307, 1.584505], [6.302657, 0.001355, 3.156526], [7.877668, 1.57772, 4.731742], [6.302657, 0.001355, 6.306753], [7.877668, 1.57772, 7.881763], [6.302657, 0.001355, 9.456979], [7.869459, 1.581307, 11.029001], [6.302657, 3.153329, 0.004553], [7.877668, 4.728545, 1.580917], [6.302657, 3.153041, 3.156238], [7.875439, 4.730773, 4.733971], [6.302657, 3.153307, 6.306753], [7.875439, 4.730773, 7.879535], [6.302657, 3.153041, 9.457268], [7.877668, 4.728545, 11.032588], [6.302657, 6.303555, 0.004553], [7.877668, 7.878566, 1.580917], [6.302657, 6.303555, 3.156504], [7.875439, 7.876337, 4.733971], [6.302657, 6.303555, 6.306753], [7.875439, 7.876337, 7.879535], [6.302657, 6.303555, 9.457001], [7.877668, 7.878566, 11.032588], [6.302657, 9.453782, 0.004553], [7.869459, 11.025804, 1.584505], [6.302657, 9.45407, 3.156238], [7.877668, 11.029391, 4.731742], [6.302657, 9.453804, 6.306753], [7.877668, 11.029391, 7.881763], [6.302657, 9.45407, 9.457268], [7.869459, 11.025804, 11.029001], [9.401971, 0.001355, 0.004553], [11.007851, 1.598362, 1.601559], [9.448675, 0.001355, 3.160735], [11.024905, 1.581307, 4.739951], [9.452884, 0.001355, 6.306753], [11.024905, 1.581307, 7.873554], [9.448675, 0.001355, 9.45277], [11.007851, 1.598362, 11.011946], [9.448675, 3.157538, 0.004553], [11.024905, 4.736754, 1.584505], [9.453479, 3.152734, 3.155931], [11.028493, 4.728545, 4.731742], [9.453172, 3.153041, 6.306753], [11.028493, 4.728545, 7.881763], [9.453479, 3.152734, 9.457574], [11.024905, 4.736754, 11.029001], [9.452884, 6.303555, 0.004553], [11.024905, 7.870357, 1.584505], [9.453172, 6.303555, 3.156238], [11.028493, 7.878566, 4.731742], [9.452906, 6.303555, 6.306753], [11.028493, 7.878566, 7.881763], [9.453172, 6.303555, 9.457268], [11.024905, 7.870357, 11.029001], [9.448675, 9.449573, 0.004553], [11.007851, 11.008749, 1.601559], [9.453479, 9.454377, 3.155931], [11.024905, 11.025804, 4.739951], [9.453172, 9.45407, 6.306753], [11.024905, 11.025804, 7.873554], [9.453479, 9.454377, 9.457574], [11.007851, 11.008749, 11.011946]]}, "relaxed_by_dft_angstrom": {"symbols": ["I", "Mo", "Mo", "Mo", "Mo", "Mo", "Mo", "Mo", "Mo", "Mo", "Mo", "Mo", "Mo", "Mo", "Mo", "Mo", "Mo", "Mo", "Mo", "Mo", "Mo", "Mo", "Mo", "Mo", "Mo", "Mo", "Mo", "Mo", "Mo", "Mo", "Mo", "Mo", "Mo", "Mo", "Mo", "Mo", "Mo", "Mo", "Mo", "Mo", "Mo", "Mo", "Mo", "Mo", "Mo", "Mo", "Mo", "Mo", "Mo", "Mo", "Mo", "Mo", "Mo", "Mo", "Mo", "Mo", "Mo", "Mo", "Mo", "Mo", "Mo", "Mo", "Mo", "Mo", "Mo", "Mo", "Mo", "Mo", "Mo", "Mo", "Mo", "Mo", "Mo", "Mo", "Mo", "Mo", "Mo", "Mo", "Mo", "Mo", "Mo", "Mo", "Mo", "Mo", "Mo", "Mo", "Mo", "Mo", "Mo", "Mo", "Mo", "Mo", "Mo", "Mo", "Mo", "Mo", "Mo", "Mo", "Mo", "Mo", "Mo", "Mo", "Mo", "Mo", "Mo", "Mo", "Mo", "Mo", "Mo", "Mo", "Mo", "Mo", "Mo", "Mo", "Mo", "Mo", "Mo", "Mo", "Mo", "Mo", "Mo", "Mo", "Mo", "Mo", "Mo", "Mo", "Mo", "Mo"], "cell": [[12.6044, 0.0, 0.0], [0.0, 12.6044, 0.0], [0.0, 0.0, 12.6044]], "positions": [[0.000457, 0.001355, 0.004553], [1.606056, 1.606954, 1.610152], [0.000457, 0.001355, 3.207876], [1.579058, 1.579956, 4.741311], [0.000457, 0.001355, 6.306753], [1.579058, 1.579956, 7.872195], [0.000457, 0.001355, 9.40563], [1.606056, 1.606954, 11.003354], [0.000457, 3.204679, 0.004553], [1.579058, 4.738113, 1.583153], [0.000457, 3.15968, 3.162877], [1.576698, 4.727604, 4.730801], [0.000457, 3.155843, 6.306753], [1.576698, 4.727604, 7.882704], [0.000457, 3.15968, 9.450629], [1.579058, 4.738113, 11.030352], [0.000457, 6.303555, 0.004553], [1.579058, 7.868997, 1.583153], [0.000457, 6.303555, 3.159041], [1.576698, 7.879507, 4.730801], [0.000457, 6.303555, 6.306753], [1.576698, 7.879507, 7.882704], [0.000457, 6.303555, 9.454465], [1.579058, 7.868997, 11.030352], [0.000457, 9.402432, 0.004553], [1.606056, 11.000156, 1.610152], [0.000457, 9.447431, 3.162877], [1.579058, 11.027155, 4.741311], [0.000457, 9.451268, 6.306753], [1.579058, 11.027155, 7.872195], [0.000457, 9.447431, 9.450629], [1.606056, 11.000156, 11.003354], [3.20378, 0.001355, 0.004553], [4.737215, 1.579956, 1.583153], [3.158781, 0.001355, 3.162877], [4.726706, 1.577596, 4.730801], [3.154945, 0.001355, 6.306753], [4.726706, 1.577596, 7.882704], [3.158781, 0.001355, 9.450629], [4.737215, 1.579956, 11.030352], [3.158781, 3.15968, 0.004553], [4.726706, 4.727604, 1.580793], [3.150759, 3.151657, 3.154854], [4.729071, 4.729969, 4.733166], [3.152396, 3.153295, 6.306753], [4.729071, 4.729969, 7.880339], [3.150759, 3.151657, 9.458651], [4.726706, 4.727604, 11.032712], [3.154945, 6.303555, 0.004553], [4.726706, 7.879507, 1.580793], [3.152396, 6.303555, 3.156492], [4.729071, 7.877142, 4.733166], [3.154663, 6.303555, 6.306753], [4.729071, 7.877142, 7.880339], [3.152396, 6.303555, 9.457014], [4.726706, 7.879507, 11.032712], [3.158781, 9.447431, 0.004553], [4.737215, 11.027155, 1.583153], [3.150759, 9.455454, 3.154854], [4.726706, 11.029515, 4.730801], [3.152396, 9.453816, 6.306753], [4.726706, 11.029515, 7.882704], [3.150759, 9.455454, 9.458651], [4.737215, 11.027155, 11.030352], [6.302657, 0.001355, 0.004553], [7.868099, 1.579956, 1.583153], [6.302657, 0.001355, 3.159041], [7.878609, 1.577596, 4.730801], [6.302657, 0.001355, 6.306753], [7.878609, 1.577596, 7.882704], [6.302657, 0.001355, 9.454465], [7.868099, 1.579956, 11.030352], [6.302657, 3.155843, 0.004553], [7.878609, 4.727604, 1.580793], [6.302657, 3.153295, 3.156492], [7.876244, 4.729969, 4.733166], [6.302657, 3.155561, 6.306753], [7.876244, 4.729969, 7.880339], [6.302657, 3.153295, 9.457014], [7.878609, 4.727604, 11.032712], [6.302657, 6.303555, 0.004553], [7.878609, 7.879507, 1.580793], [6.302657, 6.303555, 3.158759], [7.876244, 7.877142, 4.733166], [6.302657, 6.303555, 6.306753], [7.876244, 7.877142, 7.880339], [6.302657, 6.303555, 9.454747], [7.878609, 7.879507, 11.032712], [6.302657, 9.451268, 0.004553], [7.868099, 11.027155, 1.583153], [6.302657, 9.453816, 3.156492], [7.878609, 11.029515, 4.730801], [6.302657, 9.45155, 6.306753], [7.878609, 11.029515, 7.882704], [6.302657, 9.453816, 9.457014], [7.868099, 11.027155, 11.030352], [9.401534, 0.001355, 0.004553], [10.999258, 1.606954, 1.610152], [9.446533, 0.001355, 3.162877], [11.026257, 1.579956, 4.741311], [9.45037, 0.001355, 6.306753], [11.026257, 1.579956, 7.872195], [9.446533, 0.001355, 9.450629], [10.999258, 1.606954, 11.003354], [9.446533, 3.15968, 0.004553], [11.026257, 4.738113, 1.583153], [9.454556, 3.151657, 3.154854], [11.028617, 4.727604, 4.730801], [9.452918, 3.153295, 6.306753], [11.028617, 4.727604, 7.882704], [9.454556, 3.151657, 9.458651], [11.026257, 4.738113, 11.030352], [9.45037, 6.303555, 0.004553], [11.026257, 7.868997, 1.583153], [9.452918, 6.303555, 3.156492], [11.028617, 7.879507, 4.730801], [9.450651, 6.303555, 6.306753], [11.028617, 7.879507, 7.882704], [9.452918, 6.303555, 9.457014], [11.026257, 7.868997, 11.030352], [9.446533, 9.447431, 0.004553], [10.999258, 11.000156, 1.610152], [9.454556, 9.455454, 3.154854], [11.026257, 11.027155, 4.741311], [9.452918, 9.453816, 6.306753], [11.026257, 11.027155, 7.872195], [9.454556, 9.455454, 9.458651], [10.999258, 11.000156, 11.003354]]}}, {"cell": "clean Σ3(111) tilt boundary", "k_mesh": [5, 5, 2], "energy_eV": -476871.49597638065, "stress_GPa": [[2.1327, -0.0106, -0.0031], [-0.0106, 2.119, -0.0477], [-0.0031, -0.0477, 0.9486]], "total_site_moment_bohr_magnetons": 0.0, "start_made_by": "relaxation in the learned potential PET-OMat", "start_angstrom": {"symbols": ["Mo", "Mo", "Mo", "Mo", "Mo", "Mo", "Mo", "Mo", "Mo", "Mo", "Mo", "Mo", "Mo", "Mo", "Mo", "Mo", "Mo", "Mo", "Mo", "Mo", "Mo", "Mo", "Mo", "Mo", "Mo", "Mo", "Mo", "Mo", "Mo", "Mo", "Mo", "Mo", "Mo", "Mo", "Mo", "Mo", "Mo", "Mo", "Mo", "Mo", "Mo", "Mo", "Mo", "Mo", "Mo", "Mo", "Mo", "Mo", "Mo", "Mo", "Mo", "Mo", "Mo", "Mo", "Mo", "Mo", "Mo", "Mo", "Mo", "Mo", "Mo", "Mo", "Mo", "Mo", "Mo", "Mo", "Mo", "Mo", "Mo", "Mo", "Mo", "Mo", "Mo", "Mo", "Mo", "Mo", "Mo", "Mo", "Mo", "Mo", "Mo", "Mo", "Mo", "Mo", "Mo", "Mo", "Mo", "Mo", "Mo", "Mo", "Mo", "Mo", "Mo", "Mo", "Mo", "Mo"], "cell": [[8.912657, 0.0, 0.0], [4.456328, 7.718587, 0.0], [-1.931076, 0.771859, 22.430559]], "positions": [[-0.902626, 1.562331, 17.290466], [1.399694, 2.72393, 18.512611], [3.628939, 4.012371, 19.229863], [-0.82497, 1.433999, 20.139424], [1.400977, 2.724007, 21.103054], [3.631038, 4.007791, 21.969558], [1.105023, 0.664023, 0.485486], [3.335085, 1.947806, 1.35199], [5.561031, 3.237814, 2.315621], [1.107122, 0.659443, 3.225182], [3.336367, 1.947883, 3.942433], [5.638687, 3.109482, 5.164578], [1.254547, 2.976905, 16.066221], [5.712955, 8.122096, 15.34456], [3.481143, 1.694458, 14.435229], [1.254851, 2.977047, 13.47698], [5.709964, 8.125701, 12.613772], [3.482292, 1.692371, 11.679407], [1.25377, 2.979443, 10.775637], [1.254262, 0.405406, 9.841272], [3.48121, 1.694767, 8.978065], [1.254918, 2.977355, 8.019815], [1.25127, 0.409011, 7.110484], [3.481514, 1.694908, 6.388823], [1.325538, 5.421625, 17.290466], [3.627858, 6.583223, 18.512611], [5.857103, 7.871664, 19.229863], [1.403195, 5.293293, 20.139424], [3.629141, 6.5833, 21.103054], [5.859202, 7.867084, 21.969558], [3.333187, 4.523316, 0.485486], [5.563249, 5.8071, 1.35199], [7.789195, 7.097108, 2.315621], [3.335286, 4.518736, 3.225182], [5.564531, 5.807177, 3.942433], [7.866851, 6.968776, 5.164578], [3.482712, 6.836199, 16.066221], [3.484791, 4.262803, 15.34456], [5.709307, 5.553752, 14.435229], [3.483015, 6.83634, 13.47698], [3.4818, 4.266408, 12.613772], [5.710456, 5.551664, 11.679407], [3.481934, 6.838736, 10.775637], [3.482426, 4.264699, 9.841272], [5.709375, 5.55406, 8.978065], [3.483082, 6.836649, 8.019815], [3.479435, 4.268304, 7.110484], [5.709678, 5.554202, 6.388823], [3.553702, 1.562331, 17.290466], [5.856023, 2.72393, 18.512611], [8.085267, 4.012371, 19.229863], [3.631359, 1.433999, 20.139424], [5.857305, 2.724007, 21.103054], [8.087367, 4.007791, 21.969558], [5.561351, 0.664023, 0.485486], [7.791413, 1.947806, 1.35199], [10.017359, 3.237814, 2.315621], [5.56345, 0.659443, 3.225182], [7.792695, 1.947883, 3.942433], [10.095016, 3.109482, 5.164578], [5.710876, 2.976905, 16.066221], [10.169283, 8.122096, 15.34456], [7.937472, 1.694458, 14.435229], [5.711179, 2.977047, 13.47698], [10.166292, 8.125701, 12.613772], [7.93862, 1.692371, 11.679407], [5.710098, 2.979443, 10.775637], [5.71059, 0.405406, 9.841272], [7.937539, 1.694767, 8.978065], [5.711246, 2.977355, 8.019815], [5.707599, 0.409011, 7.110484], [7.937842, 1.694908, 6.388823], [5.781867, 5.421625, 17.290466], [8.084187, 6.583223, 18.512611], [10.313432, 7.871664, 19.229863], [5.859523, 5.293293, 20.139424], [8.085469, 6.5833, 21.103054], [10.315531, 7.867084, 21.969558], [7.789516, 4.523316, 0.485486], [10.019577, 5.8071, 1.35199], [12.245523, 7.097108, 2.315621], [7.791615, 4.518736, 3.225182], [10.020859, 5.807177, 3.942433], [12.32318, 6.968776, 5.164578], [7.93904, 6.836199, 16.066221], [7.941119, 4.262803, 15.34456], [10.165636, 5.553752, 14.435229], [7.939343, 6.83634, 13.47698], [7.938128, 4.266408, 12.613772], [10.166784, 5.551664, 11.679407], [7.938262, 6.838736, 10.775637], [7.938754, 4.264699, 9.841272], [10.165703, 5.55406, 8.978065], [7.93941, 6.836649, 8.019815], [7.935763, 4.268304, 7.110484], [10.166006, 5.554202, 6.388823]]}, "relaxed_by_dft_angstrom": {"symbols": ["Mo", "Mo", "Mo", "Mo", "Mo", "Mo", "Mo", "Mo", "Mo", "Mo", "Mo", "Mo", "Mo", "Mo", "Mo", "Mo", "Mo", "Mo", "Mo", "Mo", "Mo", "Mo", "Mo", "Mo", "Mo", "Mo", "Mo", "Mo", "Mo", "Mo", "Mo", "Mo", "Mo", "Mo", "Mo", "Mo", "Mo", "Mo", "Mo", "Mo", "Mo", "Mo", "Mo", "Mo", "Mo", "Mo", "Mo", "Mo", "Mo", "Mo", "Mo", "Mo", "Mo", "Mo", "Mo", "Mo", "Mo", "Mo", "Mo", "Mo", "Mo", "Mo", "Mo", "Mo", "Mo", "Mo", "Mo", "Mo", "Mo", "Mo", "Mo", "Mo", "Mo", "Mo", "Mo", "Mo", "Mo", "Mo", "Mo", "Mo", "Mo", "Mo", "Mo", "Mo", "Mo", "Mo", "Mo", "Mo", "Mo", "Mo", "Mo", "Mo", "Mo", "Mo", "Mo", "Mo"], "cell": [[8.912657, 0.0, 0.0], [4.456328, 7.718587, 0.0], [-1.931076, 0.771859, 22.430559]], "positions": [[-0.900266, 1.562659, 17.299248], [1.403379, 2.722577, 18.505559], [3.626514, 4.017454, 19.21225], [-0.82319, 1.432791, 20.157596], [1.39836, 2.728034, 21.085466], [3.630454, 4.008203, 21.99138], [1.105607, 0.66361, 0.463664], [3.337702, 1.943779, 1.369579], [5.559251, 3.239023, 2.297448], [1.109548, 0.654359, 3.242795], [3.332682, 1.949237, 3.949485], [5.636327, 3.109155, 5.155797], [1.253321, 2.978602, 16.075356], [5.714002, 8.118224, 15.353528], [3.479322, 1.69687, 14.428457], [1.25583, 2.973703, 13.498294], [5.709014, 8.126909, 12.601157], [3.481327, 1.693572, 11.690782], [1.254734, 2.978241, 10.764262], [1.255211, 0.404198, 9.853887], [3.480231, 1.69811, 8.95675], [1.256739, 2.974943, 8.026587], [1.250223, 0.412883, 7.101516], [3.48274, 1.693211, 6.379689], [1.327898, 5.421952, 17.299248], [3.631543, 6.58187, 18.505559], [5.854678, 7.876748, 19.21225], [1.404974, 5.292084, 20.157596], [3.626524, 6.587328, 21.085466], [5.858618, 7.867497, 21.99138], [3.333771, 4.522904, 0.463664], [5.565866, 5.803073, 1.369579], [7.787415, 7.098316, 2.297448], [3.337712, 4.513653, 3.242795], [5.560846, 5.80853, 3.949485], [7.864491, 6.968448, 5.155797], [3.481485, 6.837896, 16.075356], [3.485838, 4.258931, 15.353528], [5.707486, 5.556164, 14.428457], [3.483994, 6.832996, 13.498294], [3.48085, 4.267615, 12.601157], [5.709491, 5.552866, 11.690782], [3.482898, 6.837535, 10.764262], [3.483375, 4.263492, 9.853887], [5.708395, 5.557404, 8.95675], [3.484903, 6.834237, 8.026587], [3.478387, 4.272176, 7.101516], [5.710904, 5.552505, 6.379689], [3.556062, 1.562659, 17.299248], [5.859707, 2.722577, 18.505559], [8.082842, 4.017454, 19.21225], [3.633139, 1.432791, 20.157596], [5.854688, 2.728034, 21.085466], [8.086783, 4.008203, 21.99138], [5.561936, 0.66361, 0.463664], [7.79403, 1.943779, 1.369579], [10.01558, 3.239023, 2.297448], [5.565876, 0.654359, 3.242795], [7.789011, 1.949237, 3.949485], [10.092656, 3.109155, 5.155797], [5.70965, 2.978602, 16.075356], [10.17033, 8.118224, 15.353528], [7.935651, 1.69687, 14.428457], [5.712159, 2.973703, 13.498294], [10.165342, 8.126909, 12.601157], [7.937656, 1.693572, 11.690782], [5.711063, 2.978241, 10.764262], [5.71154, 0.404198, 9.853887], [7.936559, 1.69811, 8.95675], [5.713068, 2.974943, 8.026587], [5.706552, 0.412883, 7.101516], [7.939069, 1.693211, 6.379689], [5.784226, 5.421952, 17.299248], [8.087871, 6.58187, 18.505559], [10.311006, 7.876748, 19.21225], [5.861303, 5.292084, 20.157596], [8.082852, 6.587328, 21.085466], [10.314947, 7.867497, 21.99138], [7.7901, 4.522904, 0.463664], [10.022194, 5.803073, 1.369579], [12.243744, 7.098316, 2.297448], [7.79404, 4.513653, 3.242795], [10.017175, 5.80853, 3.949485], [12.32082, 6.968448, 5.155797], [7.937814, 6.837896, 16.075356], [7.942166, 4.258931, 15.353528], [10.163815, 5.556164, 14.428457], [7.940323, 6.832996, 13.498294], [7.937178, 4.267615, 12.601157], [10.16582, 5.552866, 11.690782], [7.939227, 6.837535, 10.764262], [7.939704, 4.263492, 9.853887], [10.164723, 5.557404, 8.95675], [7.941232, 6.834237, 8.026587], [7.934716, 4.272176, 7.101516], [10.167233, 5.552505, 6.379689]]}}, {"cell": "Σ3(111) tilt boundary with one I", "site": "in place of one Mo, 0.0 Å from site 3, 14 neighbours at 2.83–3.38 Å and the next at 4.45", "energy_from_the_grain_eV": -1.724, "k_mesh": [5, 5, 2], "energy_eV": -479429.77742359706, "stress_GPa": [[1.0563, 0.0036, 0.1359], [0.0036, 1.0361, -0.2389], [0.1359, -0.2389, -0.7583]], "total_site_moment_bohr_magnetons": 0.0, "start_made_by": "relaxation in the learned potential PET-OMat", "start_angstrom": {"symbols": ["Mo", "Mo", "Mo", "Mo", "Mo", "Mo", "Mo", "Mo", "Mo", "Mo", "Mo", "Mo", "Mo", "Mo", "Mo", "Mo", "Mo", "Mo", "Mo", "Mo", "Mo", "Mo", "Mo", "Mo", "Mo", "Mo", "Mo", "Mo", "Mo", "Mo", "Mo", "Mo", "Mo", "Mo", "Mo", "Mo", "Mo", "Mo", "Mo", "Mo", "Mo", "Mo", "Mo", "Mo", "Mo", "Mo", "Mo", "Mo", "I", "Mo", "Mo", "Mo", "Mo", "Mo", "Mo", "Mo", "Mo", "Mo", "Mo", "Mo", "Mo", "Mo", "Mo", "Mo", "Mo", "Mo", "Mo", "Mo", "Mo", "Mo", "Mo", "Mo", "Mo", "Mo", "Mo", "Mo", "Mo", "Mo", "Mo", "Mo", "Mo", "Mo", "Mo", "Mo", "Mo", "Mo", "Mo", "Mo", "Mo", "Mo", "Mo", "Mo", "Mo", "Mo", "Mo", "Mo"], "cell": [[8.912657, 0.0, 0.0], [4.456328, 7.718587, 0.0], [-1.931076, 0.771859, 22.430559]], "positions": [[-0.900639, 1.522225, 17.305115], [1.385583, 2.749142, 18.566771], [3.627474, 4.073151, 19.286593], [-0.822137, 1.448645, 20.195652], [1.383592, 2.752959, 21.117997], [3.631042, 4.027028, 22.023325], [1.106445, 0.677498, 0.490173], [3.339173, 1.959916, 1.392281], [5.560267, 3.250578, 2.319106], [1.110183, 0.669889, 3.26256], [3.331039, 1.967994, 3.962886], [5.637428, 3.114903, 5.162447], [1.22973, 2.987846, 16.066379], [5.682049, 8.098552, 15.292976], [3.475396, 1.695486, 14.361894], [1.240718, 2.976216, 13.483193], [5.707429, 8.118318, 12.576962], [3.482277, 1.686588, 11.686896], [1.25545, 2.971109, 10.754508], [1.259627, 0.399178, 9.843789], [3.480893, 1.692106, 8.945599], [1.256861, 2.968229, 8.021476], [1.250727, 0.406756, 7.097861], [3.484628, 1.686679, 6.384577], [1.366778, 5.449249, 17.302875], [3.626378, 6.608538, 18.517464], [5.826953, 7.870699, 19.283147], [1.40758, 5.310079, 20.194209], [3.626996, 6.604496, 21.107431], [5.856814, 7.882547, 22.02526], [3.336886, 4.540634, 0.490199], [5.566614, 5.819129, 1.391111], [7.79264, 7.117084, 2.318584], [3.338819, 4.530541, 3.262356], [5.561598, 5.825986, 3.962136], [7.864611, 6.971419, 5.16311], [3.488189, 6.822059, 16.075688], [3.4835, 4.283927, 15.290581], [5.708211, 5.549626, 14.400785], [3.485709, 6.825887, 13.48555], [3.481915, 4.263952, 12.575573], [5.708437, 5.546823, 11.674889], [3.483766, 6.830795, 10.751006], [3.484415, 4.252449, 9.844], [5.709026, 5.550665, 8.950368], [3.486032, 6.826859, 8.022536], [3.479503, 4.266671, 7.097528], [5.711716, 5.546729, 6.382986], [3.572381, 1.574458, 17.304437], [5.882218, 2.751299, 18.546199], [8.075618, 4.044736, 19.202669], [3.637524, 1.442374, 20.234447], [5.870824, 2.753129, 21.114682], [8.087159, 4.025027, 22.015641], [5.562803, 0.679837, 0.477688], [7.793777, 1.960226, 1.390076], [10.016102, 3.256156, 2.317231], [5.566947, 0.67028, 3.275172], [7.792181, 1.968097, 3.96278], [10.093866, 3.113231, 5.163892], [5.731612, 2.984689, 16.042739], [10.204562, 8.092849, 15.289083], [7.937824, 1.684239, 14.404279], [5.728802, 2.976281, 13.478447], [10.168819, 8.118486, 12.579094], [7.93888, 1.683224, 11.674666], [5.71244, 2.970859, 10.752726], [5.709543, 0.398967, 9.843225], [7.937837, 1.691448, 8.950759], [5.7152, 2.968783, 8.021797], [5.708203, 0.406422, 7.098266], [7.939509, 1.686272, 6.383251], [5.746863, 5.447899, 17.301827], [8.088397, 6.569461, 18.526466], [10.335054, 7.874314, 19.285441], [5.857672, 5.311855, 20.192932], [8.083174, 6.584976, 21.111127], [10.318616, 7.882134, 22.026982], [7.788029, 4.540876, 0.490371], [10.022469, 5.819981, 1.388802], [12.24014, 7.117372, 2.318662], [7.794591, 4.530414, 3.261714], [10.01788, 5.823843, 3.962784], [12.322615, 6.97185, 5.163344], [7.937596, 6.809974, 16.025909], [7.950908, 4.242054, 15.372452], [10.167369, 5.550815, 14.40209], [7.940553, 6.808888, 13.475385], [7.938937, 4.259759, 12.587434], [10.169338, 5.546941, 11.674652], [7.940497, 6.830396, 10.751043], [7.94113, 4.255898, 9.844485], [10.166125, 5.550115, 8.950639], [7.942229, 6.825701, 8.022036], [7.935604, 4.265956, 7.097088], [10.168485, 5.546498, 6.383638]]}, "relaxed_by_dft_angstrom": {"symbols": ["Mo", "Mo", "Mo", "Mo", "Mo", "Mo", "Mo", "Mo", "Mo", "Mo", "Mo", "Mo", "Mo", "Mo", "Mo", "Mo", "Mo", "Mo", "Mo", "Mo", "Mo", "Mo", "Mo", "Mo", "Mo", "Mo", "Mo", "Mo", "Mo", "Mo", "Mo", "Mo", "Mo", "Mo", "Mo", "Mo", "Mo", "Mo", "Mo", "Mo", "Mo", "Mo", "Mo", "Mo", "Mo", "Mo", "Mo", "Mo", "I", "Mo", "Mo", "Mo", "Mo", "Mo", "Mo", "Mo", "Mo", "Mo", "Mo", "Mo", "Mo", "Mo", "Mo", "Mo", "Mo", "Mo", "Mo", "Mo", "Mo", "Mo", "Mo", "Mo", "Mo", "Mo", "Mo", "Mo", "Mo", "Mo", "Mo", "Mo", "Mo", "Mo", "Mo", "Mo", "Mo", "Mo", "Mo", "Mo", "Mo", "Mo", "Mo", "Mo", "Mo", "Mo", "Mo", "Mo"], "cell": [[8.912657, 0.0, 0.0], [4.456328, 7.718587, 0.0], [-1.931076, 0.771859, 22.430559]], "positions": [[-0.899546, 1.50577, 17.305116], [1.349885, 2.786156, 18.577307], [3.615885, 4.089238, 19.315927], [-0.837985, 1.471713, 20.200929], [1.368213, 2.774053, 21.136178], [3.618424, 4.045437, 22.022119], [1.093496, 0.696175, 0.506682], [3.331191, 1.973938, 1.400116], [5.549584, 3.262884, 2.328625], [1.100276, 0.680885, 3.272914], [3.319958, 1.983671, 3.968446], [5.636375, 3.118766, 5.165936], [1.241269, 2.96451, 16.054775], [5.692011, 8.078724, 15.263033], [3.49176, 1.671798, 14.385974], [1.248899, 2.961742, 13.460864], [5.720963, 8.101393, 12.578256], [3.493101, 1.670908, 11.675676], [1.264778, 2.956849, 10.74708], [1.270206, 0.386548, 9.835929], [3.488103, 1.680666, 8.942211], [1.263388, 2.95691, 8.010853], [1.255443, 0.397478, 7.08796], [3.494556, 1.674749, 6.381541], [1.38228, 5.458697, 17.303284], [3.610139, 6.629459, 18.528068], [5.813743, 7.888234, 19.320473], [1.390013, 5.332625, 20.199745], [3.618283, 6.618928, 21.128412], [5.845475, 7.903807, 22.022702], [3.324223, 4.561122, 0.507445], [5.555984, 5.836659, 1.387266], [7.784667, 7.136161, 2.329976], [3.330263, 4.543692, 3.270801], [5.555574, 5.836196, 3.968293], [7.861814, 6.973196, 5.165325], [3.501236, 6.800993, 16.062243], [3.495376, 4.271939, 15.259283], [5.722852, 5.526576, 14.392044], [3.494472, 6.813563, 13.464775], [3.493687, 4.243522, 12.577121], [5.719625, 5.530066, 11.662019], [3.493707, 6.815991, 10.753642], [3.49318, 4.237753, 9.834991], [5.716188, 5.539138, 8.944772], [3.493353, 6.815927, 8.015647], [3.484042, 4.25752, 7.088544], [5.717917, 5.53729, 6.381955], [3.563871, 1.574783, 17.292756], [5.874642, 2.781611, 18.557317], [8.064172, 4.063, 19.21363], [3.621499, 1.467249, 20.205556], [5.864744, 2.775415, 21.134138], [8.074383, 4.045842, 22.026748], [5.550764, 0.699666, 0.488175], [7.781861, 1.974564, 1.39887], [10.007334, 3.271059, 2.324077], [5.557519, 0.68174, 3.295424], [7.786899, 1.985236, 3.968176], [10.092214, 3.117516, 5.161592], [5.759088, 2.967711, 16.032391], [10.216288, 8.075545, 15.268882], [7.951408, 1.668663, 14.397289], [5.744451, 2.961845, 13.457677], [10.178727, 8.10157, 12.579376], [7.95001, 1.667784, 11.660065], [5.721036, 2.956723, 10.745007], [5.715917, 0.386749, 9.837284], [7.946062, 1.678412, 8.94646], [5.722816, 2.958062, 8.013996], [5.714053, 0.395722, 7.09242], [7.943086, 1.67308, 6.380661], [5.731046, 5.458936, 17.300424], [8.071589, 6.59261, 18.538037], [10.327533, 7.890297, 19.326074], [5.846476, 5.332302, 20.195901], [8.0715, 6.597396, 21.131411], [10.304724, 7.903509, 22.023788], [7.776854, 4.560273, 0.508183], [10.012403, 5.838822, 1.397605], [12.22849, 7.135279, 2.332379], [7.78437, 4.543123, 3.268675], [10.008159, 5.832232, 3.969641], [12.324584, 6.972067, 5.165477], [7.954424, 6.763954, 16.01456], [7.962176, 4.223678, 15.363491], [10.178602, 5.525353, 14.393792], [7.95293, 6.788088, 13.455763], [7.950476, 4.241081, 12.576175], [10.180035, 5.529893, 11.66147], [7.949312, 6.817135, 10.744074], [7.949728, 4.243375, 9.837012], [10.174597, 5.538156, 8.946699], [7.948839, 6.814195, 8.014668], [7.941452, 4.255545, 7.090906], [10.175759, 5.540307, 6.383496]]}}, {"cell": "Σ3(111) tilt boundary with one I", "site": "in place of one Mo, 0.2 Å from site 2, 13 neighbours at 2.69–3.34 Å and the next at 3.76", "energy_from_the_grain_eV": -1.344, "k_mesh": [5, 5, 2], "energy_eV": -479429.41779777216, "stress_GPa": [[1.1406, 0.0058, 0.122], [0.0058, 1.1796, -0.2499], [0.122, -0.2499, -0.2821]], "total_site_moment_bohr_magnetons": 0.0, "start_made_by": "relaxation in the learned potential PET-OMat", "start_angstrom": {"symbols": ["Mo", "Mo", "Mo", "Mo", "Mo", "Mo", "Mo", "Mo", "Mo", "Mo", "Mo", "Mo", "Mo", "Mo", "Mo", "Mo", "Mo", "Mo", "Mo", "Mo", "Mo", "Mo", "Mo", "Mo", "Mo", "Mo", "Mo", "Mo", "Mo", "Mo", "Mo", "Mo", "Mo", "Mo", "Mo", "Mo", "Mo", "Mo", "Mo", "Mo", "Mo", "Mo", "Mo", "Mo", "Mo", "Mo", "Mo", "Mo", "Mo", "Mo", "Mo", "Mo", "Mo", "Mo", "Mo", "Mo", "Mo", "Mo", "Mo", "Mo", "Mo", "Mo", "Mo", "Mo", "Mo", "Mo", "Mo", "Mo", "Mo", "Mo", "Mo", "Mo", "Mo", "Mo", "Mo", "Mo", "Mo", "Mo", "Mo", "Mo", "Mo", "I", "Mo", "Mo", "Mo", "Mo", "Mo", "Mo", "Mo", "Mo", "Mo", "Mo", "Mo", "Mo", "Mo", "Mo"], "cell": [[8.912657, 0.0, 0.0], [4.456328, 7.718587, 0.0], [-1.931076, 0.771859, 22.430559]], "positions": [[-0.897711, 1.566986, 17.297184], [1.414436, 2.725842, 18.500998], [3.637622, 4.019931, 19.205961], [-0.81513, 1.433437, 20.148111], [1.409806, 2.730723, 21.078235], [3.637874, 4.006374, 21.987566], [1.111639, 0.662394, 0.432345], [3.349144, 1.946332, 1.369726], [5.533448, 3.219211, 2.268279], [1.121763, 0.657345, 3.225257], [3.355441, 1.933802, 3.961504], [5.57839, 3.066058, 5.204579], [1.244829, 2.984654, 16.076053], [5.706132, 8.12332, 15.359056], [3.470245, 1.70246, 14.434197], [1.24754, 2.978737, 13.504585], [5.700062, 8.131541, 12.610167], [3.472608, 1.69875, 11.701478], [1.246405, 2.982988, 10.777319], [1.243033, 0.407025, 9.866458], [3.47107, 1.703698, 8.971066], [1.249213, 2.977807, 8.055067], [1.231298, 0.415198, 7.128857], [3.470622, 1.709671, 6.393803], [1.329591, 5.423977, 17.29689], [3.651837, 6.579762, 18.501619], [5.866007, 7.880118, 19.205428], [1.416504, 5.298482, 20.148504], [3.637028, 6.58985, 21.067447], [5.87118, 7.875256, 21.985221], [3.34588, 4.530494, 0.434964], [5.561227, 5.813561, 1.330699], [7.799497, 7.147501, 2.259727], [3.350937, 4.508477, 3.231596], [5.501554, 5.848806, 3.942573], [7.870606, 7.029737, 5.187562], [3.470892, 6.845036, 16.077351], [3.478272, 4.264991, 15.358617], [5.698881, 5.56177, 14.435693], [3.475462, 6.838817, 13.504142], [3.472688, 4.273725, 12.610653], [5.701299, 5.55807, 11.70218], [3.473561, 6.843741, 10.77529], [3.474563, 4.273588, 9.868716], [5.699114, 5.564274, 8.974281], [3.473609, 6.842292, 8.025827], [3.468876, 4.290693, 7.136904], [5.697344, 5.555777, 6.397639], [3.557745, 1.566611, 17.297328], [5.871363, 2.73565, 18.50169], [8.095309, 4.019735, 19.20726], [3.648459, 1.433212, 20.146912], [5.866382, 2.730561, 21.066828], [8.104062, 4.006737, 21.988907], [5.580829, 0.661786, 0.430256], [7.806601, 1.932862, 1.33666], [10.067981, 3.217986, 2.275277], [5.583865, 0.655585, 3.217568], [7.805229, 1.884251, 3.933108], [10.170402, 3.061918, 5.21234], [5.700663, 2.982822, 16.075151], [10.162999, 8.123698, 15.357798], [7.927529, 1.702234, 14.43463], [5.703662, 2.978721, 13.503878], [10.157102, 8.132088, 12.609074], [7.928706, 1.699337, 11.700509], [5.701521, 2.98278, 10.775889], [5.705117, 0.407473, 9.864339], [7.927361, 1.703243, 8.968646], [5.701739, 2.978499, 8.049451], [5.706885, 0.414183, 7.125716], [7.932536, 1.713387, 6.380983], [5.787468, 5.423993, 17.293452], [8.08992, 6.579587, 18.501737], [10.322607, 7.87948, 19.193425], [5.873367, 5.293715, 20.178439], [8.094655, 6.589215, 21.067101], [10.32632, 7.869608, 21.992347], [7.802766, 4.525626, 0.445004], [10.048433, 5.811146, 1.334776], [12.256113, 7.101431, 2.275199], [7.803541, 4.522709, 3.569269], [10.099917, 5.844679, 3.940507], [12.316081, 6.984995, 5.143163], [7.931263, 6.845447, 16.076022], [7.9344, 4.264782, 15.358402], [10.155508, 5.561147, 14.43466], [7.932052, 6.839034, 13.504156], [7.928286, 4.273385, 12.611771], [10.156489, 5.55832, 11.702084], [7.930456, 6.844562, 10.775162], [7.93045, 4.270185, 9.86983], [10.155294, 5.563908, 8.972239], [7.931231, 6.844493, 8.041648], [7.925319, 4.280418, 7.161489], [10.155046, 5.546892, 6.391427]]}, "relaxed_by_dft_angstrom": {"symbols": ["Mo", "Mo", "Mo", "Mo", "Mo", "Mo", "Mo", "Mo", "Mo", "Mo", "Mo", "Mo", "Mo", "Mo", "Mo", "Mo", "Mo", "Mo", "Mo", "Mo", "Mo", "Mo", "Mo", "Mo", "Mo", "Mo", "Mo", "Mo", "Mo", "Mo", "Mo", "Mo", "Mo", "Mo", "Mo", "Mo", "Mo", "Mo", "Mo", "Mo", "Mo", "Mo", "Mo", "Mo", "Mo", "Mo", "Mo", "Mo", "Mo", "Mo", "Mo", "Mo", "Mo", "Mo", "Mo", "Mo", "Mo", "Mo", "Mo", "Mo", "Mo", "Mo", "Mo", "Mo", "Mo", "Mo", "Mo", "Mo", "Mo", "Mo", "Mo", "Mo", "Mo", "Mo", "Mo", "Mo", "Mo", "Mo", "Mo", "Mo", "Mo", "I", "Mo", "Mo", "Mo", "Mo", "Mo", "Mo", "Mo", "Mo", "Mo", "Mo", "Mo", "Mo", "Mo", "Mo"], "cell": [[8.912657, 0.0, 0.0], [4.456328, 7.718587, 0.0], [-1.931076, 0.771859, 22.430559]], "positions": [[-0.897577, 1.565743, 17.292204], [1.422286, 2.700999, 18.497342], [3.647912, 3.994761, 19.193023], [-0.805901, 1.404931, 20.137696], [1.42251, 2.703406, 21.072044], [3.645277, 3.97426, 21.967882], [1.12367, 0.630465, 0.434077], [3.361647, 1.916697, 1.349379], [5.531612, 3.171301, 2.258052], [1.141133, 0.628989, 3.206707], [3.371128, 1.903983, 3.956085], [5.576673, 3.076224, 5.218871], [1.238115, 3.004063, 16.079396], [5.69928, 8.141818, 15.364927], [3.459679, 1.72428, 14.4361], [1.23952, 2.999318, 13.511187], [5.68782, 8.153201, 12.618833], [3.461557, 1.722667, 11.706296], [1.236315, 3.007657, 10.787712], [1.224872, 0.432288, 9.874077], [3.45874, 1.729091, 8.980067], [1.235752, 3.008589, 8.065376], [1.220115, 0.441289, 7.146941], [3.461163, 1.728457, 6.397218], [1.32894, 5.425971, 17.288435], [3.66421, 6.555788, 18.496456], [5.878023, 7.857876, 19.196448], [1.428811, 5.276093, 20.136337], [3.645432, 6.563712, 21.061224], [5.884812, 7.850661, 21.966041], [3.359556, 4.503211, 0.437537], [5.578302, 5.782847, 1.324905], [7.817632, 7.135977, 2.251514], [3.365441, 4.475223, 3.209387], [5.527071, 5.806613, 3.953677], [7.866674, 7.020472, 5.210854], [3.457781, 6.864722, 16.080125], [3.472594, 4.282239, 15.363268], [5.68983, 5.582444, 14.444675], [3.46671, 6.859646, 13.506222], [3.462833, 4.298225, 12.618378], [5.691821, 5.581207, 11.710033], [3.460829, 6.869474, 10.783213], [3.46152, 4.305801, 9.875541], [5.68689, 5.589287, 8.991324], [3.459122, 6.873312, 8.013844], [3.457719, 4.314822, 7.154563], [5.704165, 5.578852, 6.410242], [3.555816, 1.566881, 17.289744], [5.881511, 2.713434, 18.499337], [8.106411, 3.995885, 19.195883], [3.661958, 1.405559, 20.136214], [5.878609, 2.699476, 21.06173], [8.124049, 3.974598, 21.968928], [5.597569, 0.629426, 0.431678], [7.819516, 1.912631, 1.32843], [10.100389, 3.173612, 2.267566], [5.592932, 0.626695, 3.201779], [7.822855, 1.850008, 3.934343], [10.175301, 3.064972, 5.228842], [5.690288, 2.996234, 16.078547], [10.155749, 8.14306, 15.35705], [7.919722, 1.724498, 14.442197], [5.693311, 2.999644, 13.509107], [10.147951, 8.154343, 12.618779], [7.918086, 1.724689, 11.709038], [5.686795, 3.007083, 10.787363], [5.697332, 0.432667, 9.871991], [7.91646, 1.728597, 8.985937], [5.689111, 3.009737, 8.062844], [5.696166, 0.439938, 7.144038], [7.917335, 1.77214, 6.391573], [5.787042, 5.422971, 17.297808], [8.096127, 6.554235, 18.496384], [10.333798, 7.854195, 19.181812], [5.884274, 5.266817, 20.169199], [8.111022, 6.56345, 21.061682], [10.34031, 7.840296, 21.99392], [7.8169, 4.494428, 0.427783], [10.055725, 5.780057, 1.327856], [12.273746, 7.067387, 2.291002], [7.819288, 4.491283, 3.440977], [10.114826, 5.804593, 3.946791], [12.313633, 6.986913, 5.103945], [7.926955, 6.867454, 16.077681], [7.92527, 4.283028, 15.363527], [10.145892, 5.580323, 14.440155], [7.9224, 6.860828, 13.509352], [7.916704, 4.29592, 12.619801], [10.144046, 5.581096, 11.709574], [7.918553, 6.873239, 10.788485], [7.918433, 4.295719, 9.875737], [10.14389, 5.587982, 8.989275], [7.917488, 6.871881, 8.062756], [7.910636, 4.308622, 7.193185], [10.115018, 5.56972, 6.403515]]}}, {"cell": "Σ3(111) tilt boundary with one I", "site": "in place of one Mo, 0.1 Å from site 1, with like sites only 2.45 Å apart, 11 neighbours at 2.52–3.13 Å and the next at 3.95", "energy_from_the_grain_eV": -0.968, "k_mesh": [5, 5, 2], "energy_eV": -479429.0402743146, "stress_GPa": [[1.1318, 0.0366, -0.0885], [0.0366, 1.1644, -0.0409], [-0.0885, -0.0409, -0.3195]], "total_site_moment_bohr_magnetons": 0.0, "start_made_by": "relaxation in the learned potential PET-OMat", "start_angstrom": {"symbols": ["Mo", "Mo", "Mo", "Mo", "Mo", "Mo", "Mo", "Mo", "Mo", "Mo", "Mo", "Mo", "Mo", "Mo", "Mo", "Mo", "Mo", "Mo", "Mo", "Mo", "Mo", "Mo", "Mo", "Mo", "Mo", "Mo", "Mo", "Mo", "Mo", "Mo", "Mo", "Mo", "Mo", "Mo", "Mo", "Mo", "I", "Mo", "Mo", "Mo", "Mo", "Mo", "Mo", "Mo", "Mo", "Mo", "Mo", "Mo", "Mo", "Mo", "Mo", "Mo", "Mo", "Mo", "Mo", "Mo", "Mo", "Mo", "Mo", "Mo", "Mo", "Mo", "Mo", "Mo", "Mo", "Mo", "Mo", "Mo", "Mo", "Mo", "Mo", "Mo", "Mo", "Mo", "Mo", "Mo", "Mo", "Mo", "Mo", "Mo", "Mo", "Mo", "Mo", "Mo", "Mo", "Mo", "Mo", "Mo", "Mo", "Mo", "Mo", "Mo", "Mo", "Mo", "Mo", "Mo"], "cell": [[8.912657, 0.0, 0.0], [4.456328, 7.718587, 0.0], [-1.931076, 0.771859, 22.430559]], "positions": [[-0.895767, 1.630995, 17.352847], [1.384836, 2.773256, 18.514195], [3.62247, 4.051632, 19.236092], [-0.827116, 1.473928, 20.186873], [1.39362, 2.76857, 21.099205], [3.626417, 4.044648, 22.011629], [1.102655, 0.701599, 0.480662], [3.335576, 1.980653, 1.383414], [5.556829, 3.274919, 2.314094], [1.107984, 0.690178, 3.258115], [3.331523, 1.984581, 3.95942], [5.637157, 3.115653, 5.160736], [1.267675, 2.942739, 16.062642], [5.751169, 8.111848, 15.320706], [3.479111, 1.670501, 14.40426], [1.25846, 2.947898, 13.475765], [5.717586, 8.100781, 12.588343], [3.485587, 1.667327, 11.677677], [1.254878, 2.955032, 10.755723], [1.258233, 0.379318, 9.842714], [3.482974, 1.675779, 8.950685], [1.258865, 2.953002, 8.021289], [1.252697, 0.39394, 7.095947], [3.484707, 1.674324, 6.379918], [1.273756, 5.389288, 17.356473], [3.646115, 6.609183, 18.594262], [5.85782, 7.921061, 19.242438], [1.400672, 5.333302, 20.187458], [3.625293, 6.624687, 21.130827], [5.85725, 7.908828, 22.01194], [3.331291, 4.561276, 0.481279], [5.562927, 5.840352, 1.391593], [7.785644, 7.135552, 2.314044], [3.334944, 4.547741, 3.258191], [5.559603, 5.843841, 3.959566], [7.865828, 6.975803, 5.160539], [3.464342, 6.818779, 16.101712], [3.489707, 4.183621, 15.322353], [5.748027, 5.505578, 14.405632], [3.487073, 6.807127, 13.467981], [3.486172, 4.235186, 12.588579], [5.711887, 5.527438, 11.674318], [3.486754, 6.811874, 10.754617], [3.487101, 4.240287, 9.8426], [5.709015, 5.536125, 8.952485], [3.487384, 6.812335, 8.011015], [3.480369, 4.252326, 7.09585], [5.714826, 5.532435, 6.380156], [3.555384, 1.571368, 17.316387], [5.866499, 2.769991, 18.512033], [8.075533, 4.063698, 19.247463], [3.627441, 1.476262, 20.168408], [5.850967, 2.768966, 21.101539], [8.08471, 4.047225, 22.015431], [5.558864, 0.702326, 0.480412], [7.790691, 1.980431, 1.383287], [10.013413, 3.275591, 2.312366], [5.564421, 0.688961, 3.256375], [7.787544, 1.984471, 3.959274], [10.093611, 3.115846, 5.161089], [5.705299, 2.939105, 16.061376], [10.144177, 8.110614, 15.315481], [7.942757, 1.715648, 14.391702], [5.719728, 2.94871, 13.476258], [10.163956, 8.102559, 12.586657], [7.941891, 1.665898, 11.670146], [5.718039, 2.955368, 10.755151], [5.715501, 0.379629, 9.842235], [7.939634, 1.672592, 8.952551], [5.716293, 2.952893, 8.021119], [5.707886, 0.394031, 7.096234], [7.941159, 1.67622, 6.379254], [5.871707, 5.374963, 17.372744], [8.085166, 6.61646, 18.510294], [10.30074, 7.921052, 19.255318], [5.861441, 5.331601, 20.195133], [8.078717, 6.627677, 21.103595], [10.310175, 7.907862, 22.01046], [7.786977, 4.561031, 0.483027], [10.019546, 5.841381, 1.38356], [12.240914, 7.135221, 2.313987], [7.793678, 4.54768, 3.258534], [10.015774, 5.843899, 3.959717], [12.320866, 6.976122, 5.160965], [7.945365, 6.823738, 16.061003], [7.947767, 4.230043, 15.35693], [10.129962, 5.501702, 14.395961], [7.944709, 6.802373, 13.476241], [7.94074, 4.24088, 12.609003], [10.171489, 5.527061, 11.671383], [7.942588, 6.808286, 10.755135], [7.942851, 4.239631, 9.846455], [10.170157, 5.536127, 8.952845], [7.944094, 6.81156, 8.021147], [7.936779, 4.252905, 7.097013], [10.167674, 5.532414, 6.37936]]}, "relaxed_by_dft_angstrom": {"symbols": ["Mo", "Mo", "Mo", "Mo", "Mo", "Mo", "Mo", "Mo", "Mo", "Mo", "Mo", "Mo", "Mo", "Mo", "Mo", "Mo", "Mo", "Mo", "Mo", "Mo", "Mo", "Mo", "Mo", "Mo", "Mo", "Mo", "Mo", "Mo", "Mo", "Mo", "Mo", "Mo", "Mo", "Mo", "Mo", "Mo", "I", "Mo", "Mo", "Mo", "Mo", "Mo", "Mo", "Mo", "Mo", "Mo", "Mo", "Mo", "Mo", "Mo", "Mo", "Mo", "Mo", "Mo", "Mo", "Mo", "Mo", "Mo", "Mo", "Mo", "Mo", "Mo", "Mo", "Mo", "Mo", "Mo", "Mo", "Mo", "Mo", "Mo", "Mo", "Mo", "Mo", "Mo", "Mo", "Mo", "Mo", "Mo", "Mo", "Mo", "Mo", "Mo", "Mo", "Mo", "Mo", "Mo", "Mo", "Mo", "Mo", "Mo", "Mo", "Mo", "Mo", "Mo", "Mo", "Mo"], "cell": [[8.912657, 0.0, 0.0], [4.456328, 7.718587, 0.0], [-1.931076, 0.771859, 22.430559]], "positions": [[-0.904043, 1.611434, 17.364501], [1.38599, 2.772319, 18.527682], [3.62717, 4.033445, 19.257899], [-0.820924, 1.463721, 20.191587], [1.400774, 2.76719, 21.117971], [3.631526, 4.046199, 22.014765], [1.105462, 0.706247, 0.489535], [3.3383, 1.983238, 1.389047], [5.559459, 3.280773, 2.322555], [1.10899, 0.694554, 3.26742], [3.333425, 1.991549, 3.968035], [5.637875, 3.114949, 5.162201], [1.269223, 2.940416, 16.074937], [5.744895, 8.11909, 15.292717], [3.468374, 1.673911, 14.383645], [1.247386, 2.955399, 13.469598], [5.718426, 8.104102, 12.583621], [3.482626, 1.665507, 11.671218], [1.253561, 2.952902, 10.752357], [1.256237, 0.375996, 9.831166], [3.482522, 1.672393, 8.953803], [1.257577, 2.947328, 8.011678], [1.253269, 0.387335, 7.095733], [3.486542, 1.664234, 6.383334], [1.285283, 5.406297, 17.359271], [3.664236, 6.600492, 18.578868], [5.873957, 7.924997, 19.26355], [1.413828, 5.337781, 20.190697], [3.634376, 6.621394, 21.143483], [5.863232, 7.911016, 22.014634], [3.333937, 4.565727, 0.490307], [5.567576, 5.842059, 1.390158], [7.787136, 7.141343, 2.322884], [3.335379, 4.550808, 3.26772], [5.56029, 5.850156, 3.960404], [7.86661, 6.975696, 5.163187], [3.432277, 6.834309, 16.077501], [3.482101, 4.190496, 15.297312], [5.737915, 5.510051, 14.417277], [3.48244, 6.810949, 13.40515], [3.482045, 4.229267, 12.586185], [5.715685, 5.522361, 11.663288], [3.484604, 6.809458, 10.747136], [3.485608, 4.236918, 9.831237], [5.706581, 5.533733, 8.953091], [3.488292, 6.804743, 8.001219], [3.481496, 4.245595, 7.093909], [5.71874, 5.523009, 6.3735], [3.552089, 1.573868, 17.290484], [5.872875, 2.766764, 18.518191], [8.083891, 4.059009, 19.264678], [3.635117, 1.475463, 20.170957], [5.857821, 2.768475, 21.118449], [8.090945, 4.048371, 22.016013], [5.562743, 0.70558, 0.489533], [7.796232, 1.983936, 1.385433], [10.015661, 3.281446, 2.32295], [5.565655, 0.693104, 3.262002], [7.788194, 1.988904, 3.961663], [10.095437, 3.115003, 5.163035], [5.685755, 2.93727, 16.06631], [10.119204, 8.125066, 15.269014], [7.938022, 1.70796, 14.404864], [5.719843, 2.959161, 13.467449], [10.15317, 8.107197, 12.577185], [7.939353, 1.671404, 11.660632], [5.715677, 2.954208, 10.751332], [5.715257, 0.37594, 9.829438], [7.938995, 1.668155, 8.954751], [5.717686, 2.947528, 8.011887], [5.708869, 0.387124, 7.095571], [7.942592, 1.668675, 6.376068], [5.852288, 5.386295, 17.376313], [8.091202, 6.618052, 18.512129], [10.303762, 7.919676, 19.279208], [5.866709, 5.332244, 20.201392], [8.084749, 6.625062, 21.119179], [10.316337, 7.908873, 22.012387], [7.791903, 4.564884, 0.492727], [10.023399, 5.841363, 1.385168], [12.244489, 7.140454, 2.322918], [7.795657, 4.550585, 3.269319], [10.018435, 5.852948, 3.961855], [12.323833, 6.975341, 5.16951], [7.935683, 6.834635, 16.061025], [7.941144, 4.233085, 15.376004], [10.130803, 5.506267, 14.405621], [7.936397, 6.796118, 13.466876], [7.937705, 4.238846, 12.613983], [10.162973, 5.522272, 11.660847], [7.939802, 6.804714, 10.751925], [7.941765, 4.235628, 9.83812], [10.170857, 5.533462, 8.953795], [7.944199, 6.803403, 8.013406], [7.936523, 4.247667, 7.094948], [10.167238, 5.522829, 6.37538]]}}, {"cell": "clean Σ5(310) tilt boundary", "k_mesh": [4, 3, 2], "energy_eV": -536478.7036538422, "stress_GPa": [[3.341, 0.0, -0.0], [0.0, 1.9473, -0.0], [-0.0, -0.0, 0.4191]], "total_site_moment_bohr_magnetons": 0.0, "start_made_by": "relaxation in the learned potential PET-OMat", "start_angstrom": {"symbols": ["Mo", "Mo", "Mo", "Mo", "Mo", "Mo", "Mo", "Mo", "Mo", "Mo", "Mo", "Mo", "Mo", "Mo", "Mo", "Mo", "Mo", "Mo", "Mo", "Mo", "Mo", "Mo", "Mo", "Mo", "Mo", "Mo", "Mo", "Mo", "Mo", "Mo", "Mo", "Mo", "Mo", "Mo", "Mo", "Mo", "Mo", "Mo", "Mo", "Mo", "Mo", "Mo", "Mo", "Mo", "Mo", "Mo", "Mo", "Mo", "Mo", "Mo", "Mo", "Mo", "Mo", "Mo", "Mo", "Mo", "Mo", "Mo", "Mo", "Mo", "Mo", "Mo", "Mo", "Mo", "Mo", "Mo", "Mo", "Mo", "Mo", "Mo", "Mo", "Mo", "Mo", "Mo", "Mo", "Mo", "Mo", "Mo", "Mo", "Mo", "Mo", "Mo", "Mo", "Mo", "Mo", "Mo", "Mo", "Mo", "Mo", "Mo", "Mo", "Mo", "Mo", "Mo", "Mo", "Mo", "Mo", "Mo", "Mo", "Mo", "Mo", "Mo", "Mo", "Mo", "Mo", "Mo", "Mo", "Mo"], "cell": [[9.4533, 0.0, 0.0], [0.0, 9.964653, 0.0], [0.0, 0.0, 18.447028]], "positions": [[1.595761, 3.231498, 14.533209], [3.253524, 1.236072, 15.439747], [3.229547, 4.246029, 16.446156], [1.664673, 2.236497, 17.459469], [0.089123, 0.262707, 18.42249], [3.229547, 3.235501, 0.988775], [1.677974, 1.263132, 1.995184], [1.595761, 4.250032, 2.901722], [3.5426, 2.213315, 4.105708], [1.96705, 0.285889, 13.329222], [2.338338, 3.231498, 12.125236], [0.680576, 1.236072, 11.218698], [3.855652, 4.246029, 10.212289], [2.269427, 2.236497, 9.198976], [0.693877, 0.262707, 8.235955], [3.855652, 3.235501, 7.222642], [2.256126, 1.263132, 6.216233], [2.338338, 4.250032, 5.309695], [3.171311, 8.213825, 14.533209], [4.829074, 6.218399, 15.439747], [4.805097, 9.228356, 16.446156], [3.240223, 7.218823, 17.459469], [1.664673, 5.245033, 18.42249], [4.805097, 8.217828, 0.988775], [3.253524, 6.245458, 1.995184], [3.171311, 9.232358, 2.901722], [5.11815, 7.195641, 4.105708], [3.5426, 5.268216, 13.329222], [3.913888, 8.213825, 12.125236], [2.256126, 6.218399, 11.218698], [5.431202, 9.228356, 10.212289], [3.844977, 7.218823, 9.198976], [2.269427, 5.245033, 8.235955], [5.431202, 8.217828, 7.222642], [3.831676, 6.245458, 6.216233], [3.913888, 9.232358, 5.309695], [4.746861, 3.231498, 14.533209], [6.404624, 1.236072, 15.439747], [6.380647, 4.246029, 16.446156], [4.815773, 2.236497, 17.459469], [3.240223, 0.262707, 18.42249], [6.380647, 3.235501, 0.988775], [4.829074, 1.263132, 1.995184], [4.746861, 4.250032, 2.901722], [6.6937, 2.213315, 4.105708], [5.11815, 0.285889, 13.329222], [5.489438, 3.231498, 12.125236], [3.831676, 1.236072, 11.218698], [7.006752, 4.246029, 10.212289], [5.420527, 2.236497, 9.198976], [3.844977, 0.262707, 8.235955], [7.006752, 3.235501, 7.222642], [5.407226, 1.263132, 6.216233], [5.489438, 4.250032, 5.309695], [6.322411, 8.213825, 14.533209], [7.980174, 6.218399, 15.439747], [7.956197, 9.228356, 16.446156], [6.391323, 7.218823, 17.459469], [4.815773, 5.245033, 18.42249], [7.956197, 8.217828, 0.988775], [6.404624, 6.245458, 1.995184], [6.322411, 9.232358, 2.901722], [8.26925, 7.195641, 4.105708], [6.6937, 5.268216, 13.329222], [7.064988, 8.213825, 12.125236], [5.407226, 6.218399, 11.218698], [8.582302, 9.228356, 10.212289], [6.996077, 7.218823, 9.198976], [5.420527, 5.245033, 8.235955], [8.582302, 8.217828, 7.222642], [6.982776, 6.245458, 6.216233], [7.064988, 9.232358, 5.309695], [7.897961, 3.231498, 14.533209], [0.102424, 1.236072, 15.439747], [0.078447, 4.246029, 16.446156], [7.966873, 2.236497, 17.459469], [6.391323, 0.262707, 18.42249], [0.078447, 3.235501, 0.988775], [7.980174, 1.263132, 1.995184], [7.897961, 4.250032, 2.901722], [0.3915, 2.213315, 4.105708], [8.26925, 0.285889, 13.329222], [8.640538, 3.231498, 12.125236], [6.982776, 1.236072, 11.218698], [0.704552, 4.246029, 10.212289], [8.571627, 2.236497, 9.198976], [6.996077, 0.262707, 8.235955], [0.704552, 3.235501, 7.222642], [8.558326, 1.263132, 6.216233], [8.640538, 4.250032, 5.309695], [0.020211, 8.213825, 14.533209], [1.677974, 6.218399, 15.439747], [1.653997, 9.228356, 16.446156], [0.089123, 7.218823, 17.459469], [7.966873, 5.245033, 18.42249], [1.653997, 8.217828, 0.988775], [0.102424, 6.245458, 1.995184], [0.020211, 9.232358, 2.901722], [1.96705, 7.195641, 4.105708], [0.3915, 5.268216, 13.329222], [0.762788, 8.213825, 12.125236], [8.558326, 6.218399, 11.218698], [2.280102, 9.228356, 10.212289], [0.693877, 7.218823, 9.198976], [8.571627, 5.245033, 8.235955], [2.280102, 8.217828, 7.222642], [0.680576, 6.245458, 6.216233], [0.762788, 9.232358, 5.309695]]}, "relaxed_by_dft_angstrom": {"symbols": ["Mo", "Mo", "Mo", "Mo", "Mo", "Mo", "Mo", "Mo", "Mo", "Mo", "Mo", "Mo", "Mo", "Mo", "Mo", "Mo", "Mo", "Mo", "Mo", "Mo", "Mo", "Mo", "Mo", "Mo", "Mo", "Mo", "Mo", "Mo", "Mo", "Mo", "Mo", "Mo", "Mo", "Mo", "Mo", "Mo", "Mo", "Mo", "Mo", "Mo", "Mo", "Mo", "Mo", "Mo", "Mo", "Mo", "Mo", "Mo", "Mo", "Mo", "Mo", "Mo", "Mo", "Mo", "Mo", "Mo", "Mo", "Mo", "Mo", "Mo", "Mo", "Mo", "Mo", "Mo", "Mo", "Mo", "Mo", "Mo", "Mo", "Mo", "Mo", "Mo", "Mo", "Mo", "Mo", "Mo", "Mo", "Mo", "Mo", "Mo", "Mo", "Mo", "Mo", "Mo", "Mo", "Mo", "Mo", "Mo", "Mo", "Mo", "Mo", "Mo", "Mo", "Mo", "Mo", "Mo", "Mo", "Mo", "Mo", "Mo", "Mo", "Mo", "Mo", "Mo", "Mo", "Mo", "Mo", "Mo"], "cell": [[9.4533, 0.0, 0.0], [0.0, 9.964653, 0.0], [0.0, 0.0, 18.447028]], "positions": [[1.545399, 3.231397, 14.525687], [3.215386, 1.236383, 15.444027], [3.210681, 4.246553, 16.451432], [1.638104, 2.239576, 17.453276], [0.062554, 0.259628, 18.428683], [3.210681, 3.234977, 0.983498], [1.639836, 1.262821, 1.990903], [1.545399, 4.250133, 2.909244], [3.5426, 2.216938, 4.105708], [1.96705, 0.282266, 13.329222], [2.388701, 3.231397, 12.132758], [0.718713, 1.236383, 11.214417], [3.874518, 4.246553, 10.207012], [2.295996, 2.239576, 9.205169], [0.720446, 0.259628, 8.229762], [3.874518, 3.234977, 7.227918], [2.294263, 1.262821, 6.220513], [2.388701, 4.250133, 5.302173], [3.120949, 8.213724, 14.525687], [4.790936, 6.218709, 15.444027], [4.786231, 9.22888, 16.451432], [3.213654, 7.221902, 17.453276], [1.638104, 5.241955, 18.428683], [4.786231, 8.217304, 0.983498], [3.215386, 6.245147, 1.990903], [3.120949, 9.23246, 2.909244], [5.11815, 7.199264, 4.105708], [3.5426, 5.264593, 13.329222], [3.964251, 8.213724, 12.132758], [2.294263, 6.218709, 11.214417], [5.450068, 9.22888, 10.207012], [3.871546, 7.221902, 9.205169], [2.295996, 5.241955, 8.229762], [5.450068, 8.217304, 7.227918], [3.869813, 6.245147, 6.220513], [3.964251, 9.23246, 5.302173], [4.696499, 3.231397, 14.525687], [6.366486, 1.236383, 15.444027], [6.361781, 4.246553, 16.451432], [4.789204, 2.239576, 17.453276], [3.213654, 0.259628, 18.428683], [6.361781, 3.234977, 0.983498], [4.790936, 1.262821, 1.990903], [4.696499, 4.250133, 2.909244], [6.6937, 2.216938, 4.105708], [5.11815, 0.282266, 13.329222], [5.539801, 3.231397, 12.132758], [3.869813, 1.236383, 11.214417], [7.025618, 4.246553, 10.207012], [5.447096, 2.239576, 9.205169], [3.871546, 0.259628, 8.229762], [7.025618, 3.234977, 7.227918], [5.445363, 1.262821, 6.220513], [5.539801, 4.250133, 5.302173], [6.272049, 8.213724, 14.525687], [7.942036, 6.218709, 15.444027], [7.937331, 9.22888, 16.451432], [6.364754, 7.221902, 17.453276], [4.789204, 5.241955, 18.428683], [7.937331, 8.217304, 0.983498], [6.366486, 6.245147, 1.990903], [6.272049, 9.23246, 2.909244], [8.26925, 7.199264, 4.105708], [6.6937, 5.264593, 13.329222], [7.115351, 8.213724, 12.132758], [5.445363, 6.218709, 11.214417], [8.601168, 9.22888, 10.207012], [7.022646, 7.221902, 9.205169], [5.447096, 5.241955, 8.229762], [8.601168, 8.217304, 7.227918], [7.020913, 6.245147, 6.220513], [7.115351, 9.23246, 5.302173], [7.847599, 3.231397, 14.525687], [0.064286, 1.236383, 15.444027], [0.059581, 4.246553, 16.451432], [7.940304, 2.239576, 17.453276], [6.364754, 0.259628, 18.428683], [0.059581, 3.234977, 0.983498], [7.942036, 1.262821, 1.990903], [7.847599, 4.250133, 2.909244], [0.3915, 2.216938, 4.105708], [8.26925, 0.282266, 13.329222], [8.690901, 3.231397, 12.132758], [7.020913, 1.236383, 11.214417], [0.723418, 4.246553, 10.207012], [8.598196, 2.239576, 9.205169], [7.022646, 0.259628, 8.229762], [0.723418, 3.234977, 7.227918], [8.596463, 1.262821, 6.220513], [8.690901, 4.250133, 5.302173], [-0.030151, 8.213724, 14.525687], [1.639836, 6.218709, 15.444027], [1.635131, 9.22888, 16.451432], [0.062554, 7.221902, 17.453276], [7.940304, 5.241955, 18.428683], [1.635131, 8.217304, 0.983498], [0.064286, 6.245147, 1.990903], [-0.030151, 9.23246, 2.909244], [1.96705, 7.199264, 4.105708], [0.3915, 5.264593, 13.329222], [0.813151, 8.213724, 12.132758], [8.596463, 6.218709, 11.214417], [2.298968, 9.22888, 10.207012], [0.720446, 7.221902, 9.205169], [8.598196, 5.241955, 8.229762], [2.298968, 8.217304, 7.227918], [0.718713, 6.245147, 6.220513], [0.813151, 9.23246, 5.302173]]}}, {"cell": "Σ5(310) tilt boundary with one I", "site": "in place of one Mo, 0.3 Å from site 1, 14 neighbours at 2.65–3.54 Å and the next at 3.97", "energy_from_the_grain_eV": -1.556, "k_mesh": [4, 3, 2], "energy_eV": -539036.8315027665, "stress_GPa": [[2.7783, 0.0277, -0.2063], [0.0277, 1.2245, -0.0736], [-0.2063, -0.0736, -0.9474]], "total_site_moment_bohr_magnetons": 0.0, "start_made_by": "relaxation in the learned potential PET-OMat", "start_angstrom": {"symbols": ["Mo", "Mo", "Mo", "Mo", "Mo", "Mo", "Mo", "Mo", "Mo", "Mo", "Mo", "Mo", "Mo", "Mo", "Mo", "Mo", "Mo", "Mo", "Mo", "Mo", "Mo", "Mo", "Mo", "Mo", "Mo", "Mo", "Mo", "Mo", "Mo", "Mo", "Mo", "Mo", "Mo", "Mo", "Mo", "Mo", "Mo", "Mo", "Mo", "Mo", "Mo", "Mo", "Mo", "Mo", "I", "Mo", "Mo", "Mo", "Mo", "Mo", "Mo", "Mo", "Mo", "Mo", "Mo", "Mo", "Mo", "Mo", "Mo", "Mo", "Mo", "Mo", "Mo", "Mo", "Mo", "Mo", "Mo", "Mo", "Mo", "Mo", "Mo", "Mo", "Mo", "Mo", "Mo", "Mo", "Mo", "Mo", "Mo", "Mo", "Mo", "Mo", "Mo", "Mo", "Mo", "Mo", "Mo", "Mo", "Mo", "Mo", "Mo", "Mo", "Mo", "Mo", "Mo", "Mo", "Mo", "Mo", "Mo", "Mo", "Mo", "Mo", "Mo", "Mo", "Mo", "Mo", "Mo", "Mo"], "cell": [[9.4533, 0.0, 0.0], [0.0, 9.964653, 0.0], [0.0, 0.0, 18.447028]], "positions": [[1.537165, 3.237238, 14.527356], [3.206953, 1.239267, 15.443344], [3.19599, 4.253522, 16.447048], [1.620231, 2.244309, 17.452613], [0.057184, 0.256899, 18.420765], [3.178046, 3.244306, 0.969133], [1.619267, 1.265912, 1.990609], [1.5153, 4.25334, 2.91787], [3.484839, 2.208383, 4.087161], [1.969598, 0.290215, 13.336436], [2.400764, 3.240296, 12.143987], [0.732034, 1.244465, 11.22551], [3.893061, 4.25714, 10.220491], [2.318247, 2.249951, 9.220849], [0.738984, 0.26681, 8.237541], [3.902457, 3.25236, 7.245102], [2.329853, 1.270004, 6.239625], [2.418513, 4.257834, 5.310015], [3.114735, 8.2174, 14.529374], [4.783293, 6.223422, 15.442316], [4.775774, 9.230158, 16.447417], [3.198202, 7.22494, 17.455404], [1.618612, 5.246223, 18.433377], [4.770746, 8.212356, 0.974241], [3.201215, 6.240371, 1.994203], [3.115801, 9.229639, 2.918699], [5.113534, 7.184624, 4.112788], [3.544466, 5.275514, 13.334623], [3.971928, 8.220316, 12.139235], [2.305639, 6.22811, 11.223733], [5.466089, 9.237123, 10.220695], [3.887914, 7.230713, 9.21399], [2.32019, 5.252092, 8.240226], [5.467634, 8.220383, 7.2428], [3.892992, 6.247893, 6.230382], [3.988535, 9.236719, 5.312335], [4.686532, 3.238081, 14.521943], [6.360785, 1.240726, 15.438008], [6.349864, 4.252243, 16.446245], [4.765719, 2.243625, 17.422973], [3.191303, 0.258018, 18.42142], [6.321232, 3.267593, 0.917108], [4.750317, 1.258223, 1.910824], [4.643583, 4.293301, 2.8911], [6.5174, 2.000475, 4.030574], [5.120287, 0.28549, 13.334468], [5.552424, 3.24299, 12.147849], [3.880313, 1.245557, 11.229492], [7.044189, 4.258353, 10.224672], [5.465509, 2.253483, 9.244215], [3.879724, 0.261322, 8.25962], [7.077944, 3.268241, 7.293299], [5.485979, 1.289732, 6.344097], [5.59084, 4.2489, 5.321367], [6.267214, 8.215745, 14.526015], [7.93664, 6.222161, 15.450324], [7.929496, 9.230543, 16.450608], [6.354306, 7.222852, 17.449961], [4.76648, 5.252536, 18.413847], [7.929079, 8.208052, 0.978544], [6.358689, 6.231615, 1.988201], [6.268063, 9.147677, 2.881761], [8.280835, 7.186573, 4.109478], [6.697859, 5.277248, 13.336806], [7.125268, 8.220734, 12.142501], [5.456086, 6.229719, 11.225354], [8.618427, 9.235702, 10.220147], [7.039517, 7.231041, 9.219549], [5.466405, 5.253747, 8.246608], [8.619848, 8.217914, 7.240817], [7.035114, 6.24407, 6.236502], [7.128961, 9.189192, 5.323561], [7.840735, 3.238746, 14.523516], [0.058697, 1.238873, 15.445397], [0.047317, 4.250905, 16.454401], [7.929601, 2.245633, 17.429742], [6.350881, 0.259749, 18.405529], [0.035153, 3.242762, 0.988207], [7.91964, 1.2774, 1.899173], [7.784792, 4.21206, 2.926356], [0.443997, 2.216868, 4.148457], [8.274249, 0.285919, 13.338242], [8.705992, 3.241218, 12.147866], [7.03259, 1.247073, 11.233847], [0.743787, 4.258833, 10.224983], [8.625362, 2.251202, 9.244381], [7.045781, 0.267837, 8.262311], [0.757291, 3.246156, 7.252287], [8.657301, 1.26505, 6.293364], [8.748027, 4.28123, 5.32471], [-0.034287, 8.216153, 14.53029], [1.632328, 6.221945, 15.449538], [1.625739, 9.227725, 16.442026], [0.052641, 7.224106, 17.459282], [7.929097, 5.243783, 18.432369], [1.619208, 8.232896, 0.986734], [0.046267, 6.240529, 2.000609], [-0.051467, 9.238619, 2.916194], [1.970013, 7.200604, 4.112115], [0.395877, 5.275323, 13.338837], [0.822786, 8.221778, 12.139477], [8.609029, 6.229734, 11.229222], [2.314068, 9.233101, 10.229158], [0.740448, 7.231569, 9.215681], [8.626454, 5.258907, 8.255279], [2.319886, 8.235548, 7.236975], [0.738089, 6.24376, 6.230576], [0.828375, 9.231459, 5.303798]]}, "relaxed_by_dft_angstrom": {"symbols": ["Mo", "Mo", "Mo", "Mo", "Mo", "Mo", "Mo", "Mo", "Mo", "Mo", "Mo", "Mo", "Mo", "Mo", "Mo", "Mo", "Mo", "Mo", "Mo", "Mo", "Mo", "Mo", "Mo", "Mo", "Mo", "Mo", "Mo", "Mo", "Mo", "Mo", "Mo", "Mo", "Mo", "Mo", "Mo", "Mo", "Mo", "Mo", "Mo", "Mo", "Mo", "Mo", "Mo", "Mo", "I", "Mo", "Mo", "Mo", "Mo", "Mo", "Mo", "Mo", "Mo", "Mo", "Mo", "Mo", "Mo", "Mo", "Mo", "Mo", "Mo", "Mo", "Mo", "Mo", "Mo", "Mo", "Mo", "Mo", "Mo", "Mo", "Mo", "Mo", "Mo", "Mo", "Mo", "Mo", "Mo", "Mo", "Mo", "Mo", "Mo", "Mo", "Mo", "Mo", "Mo", "Mo", "Mo", "Mo", "Mo", "Mo", "Mo", "Mo", "Mo", "Mo", "Mo", "Mo", "Mo", "Mo", "Mo", "Mo", "Mo", "Mo", "Mo", "Mo", "Mo", "Mo", "Mo", "Mo"], "cell": [[9.4533, 0.0, 0.0], [0.0, 9.964653, 0.0], [0.0, 0.0, 18.447028]], "positions": [[1.532915, 3.237874, 14.522259], [3.209302, 1.237009, 15.442279], [3.19507, 4.251838, 16.441392], [1.622287, 2.245328, 17.445044], [0.056682, 0.254835, 18.416565], [3.173099, 3.248454, 0.962085], [1.632761, 1.264936, 1.983353], [1.526294, 4.253243, 2.91381], [3.445851, 2.20693, 4.07106], [1.968952, 0.289954, 13.33539], [2.404282, 3.24265, 12.149461], [0.729653, 1.242754, 11.225461], [3.891488, 4.254293, 10.222222], [2.316133, 2.253502, 9.22786], [0.73121, 0.271149, 8.239293], [3.909021, 3.243468, 7.23783], [2.319043, 1.276691, 6.248096], [2.414178, 4.262773, 5.318931], [3.110582, 8.217471, 14.529117], [4.787858, 6.219936, 15.445902], [4.775399, 9.226888, 16.443295], [3.199523, 7.225201, 17.455914], [1.619827, 5.242998, 18.433033], [4.777261, 8.211223, 0.977717], [3.217075, 6.238212, 1.99376], [3.133371, 9.229711, 2.924904], [5.104524, 7.203006, 4.107344], [3.545499, 5.281992, 13.333231], [3.971762, 8.22304, 12.141562], [2.303203, 6.227046, 11.22436], [5.468468, 9.236512, 10.223757], [3.887272, 7.227166, 9.217281], [2.318542, 5.253795, 8.242596], [5.465423, 8.221981, 7.239714], [3.883201, 6.2432, 6.233367], [3.959554, 9.237537, 5.324292], [4.684972, 3.240582, 14.517906], [6.362853, 1.239827, 15.435967], [6.35009, 4.249198, 16.445189], [4.768506, 2.244945, 17.418922], [3.196995, 0.261247, 18.418907], [6.313059, 3.259819, 0.927164], [4.761072, 1.26005, 1.906908], [4.653488, 4.284921, 2.891837], [6.503245, 2.025633, 4.022253], [5.120546, 0.287345, 13.332288], [5.554665, 3.246219, 12.14976], [3.876651, 1.244486, 11.232203], [7.043157, 4.258569, 10.227131], [5.463431, 2.254552, 9.248523], [3.879015, 0.262254, 8.266674], [7.090856, 3.266682, 7.285545], [5.476867, 1.276707, 6.351629], [5.564997, 4.255786, 5.337424], [6.261633, 8.213763, 14.521715], [7.939885, 6.2207, 15.44868], [7.926918, 9.226757, 16.445336], [6.35575, 7.22276, 17.448495], [4.770824, 5.255672, 18.413288], [7.93146, 8.20601, 0.982071], [6.372168, 6.227653, 1.990431], [6.279518, 9.142813, 2.878611], [8.28993, 7.202809, 4.123506], [6.697623, 5.277949, 13.337207], [7.130259, 8.220608, 12.147118], [5.45348, 6.231046, 11.227268], [8.617477, 9.236249, 10.222219], [7.037767, 7.232327, 9.221893], [5.46467, 5.256921, 8.251618], [8.612912, 8.218996, 7.235983], [7.020283, 6.242523, 6.23304], [7.117751, 9.189378, 5.324937], [7.836861, 3.239106, 14.52088], [0.063075, 1.23639, 15.443867], [0.047917, 4.245325, 16.452268], [7.931187, 2.243216, 17.425915], [6.360499, 0.255063, 18.401318], [0.03173, 3.229778, 0.994244], [7.935813, 1.254599, 1.897112], [7.820453, 4.218385, 2.908222], [0.470789, 2.217244, 4.162097], [8.273573, 0.287761, 13.338765], [8.708892, 3.246288, 12.151864], [7.03082, 1.24643, 11.238546], [0.74544, 4.260542, 10.228282], [8.622247, 2.2563, 9.248923], [7.037124, 0.266846, 8.265978], [0.764162, 3.252762, 7.258003], [8.64309, 1.271807, 6.298427], [8.742475, 4.274707, 5.315427], [-0.035606, 8.214407, 14.527348], [1.636148, 6.218726, 15.450549], [1.623692, 9.226487, 16.440964], [0.053338, 7.219021, 17.45704], [7.93134, 5.247121, 18.425157], [1.622487, 8.226338, 0.987889], [0.053782, 6.227755, 2.001765], [-0.020365, 9.234949, 2.908131], [1.969005, 7.197941, 4.111614], [0.394015, 5.282819, 13.33937], [0.824352, 8.224135, 12.140172], [8.60613, 6.227138, 11.225209], [2.314525, 9.234003, 10.228649], [0.738798, 7.234725, 9.213321], [8.623379, 5.263469, 8.254782], [2.316271, 8.235019, 7.235749], [0.720946, 6.245273, 6.231086], [0.814038, 9.23854, 5.299966]]}}, {"cell": "Σ5(310) tilt boundary with one I", "site": "in place of one Mo, 0.1 Å from site 2, with like sites only 2.54 Å apart, 13 neighbours at 2.59–3.48 Å and the next at 3.95", "energy_from_the_grain_eV": -1.29, "k_mesh": [4, 3, 2], "energy_eV": -539036.5754708352, "stress_GPa": [[2.6473, -0.0458, 0.2064], [-0.0458, 1.3443, 0.2817], [0.2064, 0.2817, -0.6761]], "total_site_moment_bohr_magnetons": 0.0, "start_made_by": "relaxation in the learned potential PET-OMat", "start_angstrom": {"symbols": ["Mo", "Mo", "Mo", "Mo", "Mo", "Mo", "Mo", "Mo", "Mo", "Mo", "Mo", "Mo", "Mo", "Mo", "Mo", "Mo", "Mo", "Mo", "Mo", "Mo", "Mo", "Mo", "Mo", "Mo", "Mo", "Mo", "Mo", "Mo", "Mo", "Mo", "Mo", "Mo", "Mo", "Mo", "Mo", "Mo", "Mo", "Mo", "Mo", "Mo", "Mo", "Mo", "Mo", "Mo", "Mo", "Mo", "Mo", "Mo", "Mo", "Mo", "Mo", "Mo", "Mo", "Mo", "Mo", "Mo", "Mo", "Mo", "Mo", "Mo", "Mo", "I", "Mo", "Mo", "Mo", "Mo", "Mo", "Mo", "Mo", "Mo", "Mo", "Mo", "Mo", "Mo", "Mo", "Mo", "Mo", "Mo", "Mo", "Mo", "Mo", "Mo", "Mo", "Mo", "Mo", "Mo", "Mo", "Mo", "Mo", "Mo", "Mo", "Mo", "Mo", "Mo", "Mo", "Mo", "Mo", "Mo", "Mo", "Mo", "Mo", "Mo", "Mo", "Mo", "Mo", "Mo", "Mo", "Mo"], "cell": [[9.4533, 0.0, 0.0], [0.0, 9.964653, 0.0], [0.0, 0.0, 18.447028]], "positions": [[1.555637, 3.246315, 14.526316], [3.223874, 1.256893, 15.438961], [3.221313, 4.275209, 16.450585], [1.652646, 2.267462, 17.443726], [0.082735, 0.286761, 18.410926], [3.214243, 3.273853, 0.973077], [1.659922, 1.297159, 1.974376], [1.55597, 4.265303, 2.912796], [3.550706, 2.193507, 4.107622], [1.968354, 0.288223, 13.330702], [2.384695, 3.228545, 12.137851], [0.710664, 1.228482, 11.220693], [3.866751, 4.234503, 10.215118], [2.283293, 2.223585, 9.212313], [0.705412, 0.244313, 8.239711], [3.859239, 3.217904, 7.237554], [2.269262, 1.24214, 6.218673], [2.37969, 4.222378, 5.30995], [3.132981, 8.23083, 14.536801], [4.797857, 6.238757, 15.44592], [4.79183, 9.250751, 16.442281], [3.224221, 7.244182, 17.457474], [1.652193, 5.283041, 18.4229], [4.796214, 8.252197, 0.979232], [3.23565, 6.268911, 1.998137], [3.054503, 9.253079, 2.95541], [5.115643, 7.116832, 4.17185], [3.542561, 5.273983, 13.334604], [3.960187, 8.209289, 12.144832], [2.285659, 6.212011, 11.219275], [5.441099, 9.220048, 10.223585], [3.858591, 7.205399, 9.2244], [2.284925, 5.220398, 8.244582], [5.432548, 8.199678, 7.264612], [3.860515, 6.220831, 6.235177], [3.895788, 9.196174, 5.355868], [4.704916, 3.251033, 14.524076], [6.3739, 1.255166, 15.443036], [6.371663, 4.273305, 16.448186], [4.79472, 2.278527, 17.433399], [3.228505, 0.28335, 18.425682], [6.37558, 3.277195, 0.968926], [4.807195, 1.309706, 1.929866], [4.699959, 4.251818, 2.912851], [6.702809, 2.250824, 4.130185], [5.118359, 0.288462, 13.331538], [5.535263, 3.228938, 12.137597], [3.859807, 1.231165, 11.223528], [7.019224, 4.234959, 10.217339], [5.435088, 2.225273, 9.21429], [3.856301, 0.246629, 8.250166], [7.013112, 3.210312, 7.246774], [5.412944, 1.2501, 6.236123], [5.528932, 4.225956, 5.311257], [6.281699, 8.229685, 14.530503], [7.947835, 6.238165, 15.441583], [7.95241, 9.250729, 16.436069], [6.37488, 7.246187, 17.454155], [4.802018, 5.268767, 18.431893], [7.954046, 8.24572, 0.95826], [6.389309, 6.223903, 2.004924], [6.320247, 9.306552, 2.934108], [8.346355, 7.109007, 4.172035], [6.694109, 5.271748, 13.331635], [7.11263, 8.207799, 12.14206], [5.435707, 6.211896, 11.223227], [8.593882, 9.217349, 10.219293], [7.012727, 7.206337, 9.223557], [5.438665, 5.224747, 8.241741], [8.587061, 8.194117, 7.256063], [7.012888, 6.211679, 6.244491], [7.044485, 9.196162, 5.405804], [7.85564, 3.249915, 14.521874], [0.072565, 1.257053, 15.43309], [0.070905, 4.274784, 16.449973], [7.960345, 2.279044, 17.427549], [6.382673, 0.304785, 18.366418], [0.082179, 3.26455, 0.972636], [7.997315, 1.337082, 1.923507], [7.872562, 4.259424, 2.909718], [0.397243, 2.199837, 4.114133], [8.270613, 0.285135, 13.331087], [8.687274, 3.224407, 12.136133], [7.011797, 1.231385, 11.227232], [0.717057, 4.232556, 10.213179], [8.586379, 2.222914, 9.212486], [7.010819, 0.244546, 8.258008], [0.711317, 3.2126, 7.235502], [8.568567, 1.2306, 6.22601], [8.675895, 4.2226, 5.319255], [-0.0178, 8.227893, 14.53509], [1.648399, 6.234384, 15.424868], [1.647062, 9.250162, 16.45371], [0.077817, 7.245912, 17.451677], [7.953455, 5.268057, 18.425137], [1.654008, 8.242232, 0.982101], [0.085581, 6.262758, 1.981856], [0.052697, 9.250764, 2.894307], [1.975213, 7.166791, 4.127268], [0.392284, 5.268118, 13.33315], [0.811481, 8.208092, 12.144074], [8.588577, 6.210454, 11.222061], [2.289205, 9.218121, 10.219179], [0.711443, 7.202824, 9.224117], [8.590193, 5.222817, 8.241879], [2.279958, 8.195398, 7.247366], [0.706425, 6.216221, 6.230253], [0.780019, 9.202401, 5.3221]]}, "relaxed_by_dft_angstrom": {"symbols": ["Mo", "Mo", "Mo", "Mo", "Mo", "Mo", "Mo", "Mo", "Mo", "Mo", "Mo", "Mo", "Mo", "Mo", "Mo", "Mo", "Mo", "Mo", "Mo", "Mo", "Mo", "Mo", "Mo", "Mo", "Mo", "Mo", "Mo", "Mo", "Mo", "Mo", "Mo", "Mo", "Mo", "Mo", "Mo", "Mo", "Mo", "Mo", "Mo", "Mo", "Mo", "Mo", "Mo", "Mo", "Mo", "Mo", "Mo", "Mo", "Mo", "Mo", "Mo", "Mo", "Mo", "Mo", "Mo", "Mo", "Mo", "Mo", "Mo", "Mo", "Mo", "I", "Mo", "Mo", "Mo", "Mo", "Mo", "Mo", "Mo", "Mo", "Mo", "Mo", "Mo", "Mo", "Mo", "Mo", "Mo", "Mo", "Mo", "Mo", "Mo", "Mo", "Mo", "Mo", "Mo", "Mo", "Mo", "Mo", "Mo", "Mo", "Mo", "Mo", "Mo", "Mo", "Mo", "Mo", "Mo", "Mo", "Mo", "Mo", "Mo", "Mo", "Mo", "Mo", "Mo", "Mo", "Mo", "Mo"], "cell": [[9.4533, 0.0, 0.0], [0.0, 9.964653, 0.0], [0.0, 0.0, 18.447028]], "positions": [[1.551938, 3.243381, 14.520976], [3.220661, 1.256391, 15.438004], [3.216392, 4.269729, 16.451853], [1.64858, 2.265392, 17.440358], [0.084973, 0.283854, 18.403406], [3.211908, 3.266735, 0.976933], [1.662193, 1.299506, 1.969045], [1.550887, 4.265321, 2.916253], [3.564859, 2.190289, 4.108373], [1.965899, 0.288669, 13.326763], [2.384419, 3.234851, 12.139372], [0.70827, 1.230614, 11.223075], [3.87023, 4.235399, 10.216444], [2.284721, 2.224255, 9.217011], [0.709501, 0.247563, 8.244591], [3.864109, 3.220189, 7.240034], [2.268588, 1.246645, 6.227661], [2.393099, 4.225129, 5.308638], [3.132429, 8.22739, 14.539608], [4.799045, 6.233823, 15.444493], [4.786335, 9.250383, 16.43174], [3.222029, 7.241536, 17.455956], [1.650685, 5.274588, 18.424013], [4.770141, 8.242066, 0.951896], [3.229619, 6.261676, 1.996413], [3.040644, 9.241002, 2.959095], [5.115496, 7.150622, 4.169337], [3.535902, 5.276456, 13.335911], [3.971196, 8.208155, 12.150118], [2.285762, 6.21045, 11.21929], [5.44482, 9.222036, 10.227076], [3.863603, 7.207628, 9.224268], [2.287812, 5.222611, 8.247715], [5.439605, 8.200331, 7.260326], [3.862325, 6.219275, 6.232465], [3.871106, 9.196805, 5.364594], [4.702667, 3.248921, 14.519566], [6.372266, 1.252546, 15.446187], [6.367618, 4.266602, 16.446588], [4.790378, 2.276151, 17.429898], [3.221868, 0.284181, 18.423012], [6.369264, 3.275486, 0.97457], [4.799807, 1.316432, 1.935618], [4.702006, 4.255441, 2.913422], [6.706383, 2.248966, 4.125489], [5.116341, 0.294039, 13.330925], [5.536081, 3.232315, 12.13795], [3.858216, 1.231317, 11.227522], [7.022101, 4.234423, 10.215501], [5.438342, 2.228354, 9.217735], [3.85995, 0.248421, 8.255488], [7.019604, 3.212636, 7.24199], [5.402988, 1.254544, 6.244072], [5.540551, 4.225284, 5.306883], [6.279785, 8.228245, 14.528123], [7.947692, 6.235932, 15.440998], [7.945101, 9.252983, 16.429215], [6.370496, 7.237739, 17.447186], [4.804013, 5.263832, 18.429975], [7.959972, 8.237364, 0.947908], [6.395348, 6.232913, 1.995467], [6.338489, 9.296275, 2.917446], [8.360938, 7.136154, 4.176398], [6.688519, 5.270212, 13.334015], [7.118604, 8.208263, 12.144577], [5.436043, 6.210997, 11.221827], [8.597244, 9.217047, 10.225271], [7.014875, 7.209717, 9.2211], [5.442097, 5.228312, 8.241238], [8.588318, 8.199432, 7.256091], [7.011352, 6.215242, 6.246454], [7.032749, 9.215363, 5.409825], [7.850917, 3.246243, 14.519296], [0.072413, 1.255411, 15.431408], [0.066317, 4.268231, 16.452819], [7.954715, 2.276457, 17.428251], [6.380753, 0.29686, 18.379703], [0.071476, 3.257487, 0.975463], [8.014778, 1.333127, 1.921079], [7.856144, 4.258411, 2.916294], [0.40545, 2.204901, 4.121714], [8.266292, 0.28726, 13.33288], [8.687571, 3.225482, 12.137064], [7.0104, 1.230875, 11.226711], [0.719369, 4.235207, 10.214416], [8.589097, 2.22442, 9.214361], [7.014925, 0.247546, 8.258133], [0.71414, 3.216298, 7.233862], [8.567179, 1.23181, 6.220999], [8.685432, 4.23511, 5.311216], [-0.022927, 8.223844, 14.534901], [1.649151, 6.233089, 15.425769], [1.642389, 9.250089, 16.448211], [0.073717, 7.240063, 17.446951], [7.951846, 5.264468, 18.424957], [1.649326, 8.23958, 0.976879], [0.088509, 6.252754, 1.985239], [0.071116, 9.232774, 2.896564], [1.982541, 7.161298, 4.136475], [0.384765, 5.268281, 13.332826], [0.817742, 8.209914, 12.148239], [8.587989, 6.208224, 11.219867], [2.294531, 9.216407, 10.226599], [0.71452, 7.206837, 9.22495], [8.591133, 5.223446, 8.241294], [2.283471, 8.198502, 7.250825], [0.708765, 6.220569, 6.236927], [0.779957, 9.204711, 5.330316]]}}, {"cell": "Σ5(310) tilt boundary with one I", "site": "in place of one Mo, 0.1 Å from site 3, 13 neighbours at 2.66–3.29 Å and the next at 3.92", "energy_from_the_grain_eV": -0.74, "k_mesh": [4, 3, 2], "energy_eV": -539036.0310846274, "stress_GPa": [[2.7189, -0.0594, 0.1216], [-0.0594, 1.1659, 0.0209], [0.1216, 0.0209, -0.4884]], "total_site_moment_bohr_magnetons": 0.0, "start_made_by": "relaxation in the learned potential PET-OMat", "start_angstrom": {"symbols": ["Mo", "Mo", "Mo", "Mo", "Mo", "Mo", "Mo", "Mo", "Mo", "Mo", "Mo", "Mo", "Mo", "Mo", "Mo", "Mo", "Mo", "Mo", "Mo", "Mo", "Mo", "Mo", "Mo", "Mo", "Mo", "Mo", "Mo", "Mo", "Mo", "Mo", "Mo", "Mo", "Mo", "Mo", "Mo", "Mo", "Mo", "Mo", "Mo", "Mo", "Mo", "Mo", "I", "Mo", "Mo", "Mo", "Mo", "Mo", "Mo", "Mo", "Mo", "Mo", "Mo", "Mo", "Mo", "Mo", "Mo", "Mo", "Mo", "Mo", "Mo", "Mo", "Mo", "Mo", "Mo", "Mo", "Mo", "Mo", "Mo", "Mo", "Mo", "Mo", "Mo", "Mo", "Mo", "Mo", "Mo", "Mo", "Mo", "Mo", "Mo", "Mo", "Mo", "Mo", "Mo", "Mo", "Mo", "Mo", "Mo", "Mo", "Mo", "Mo", "Mo", "Mo", "Mo", "Mo", "Mo", "Mo", "Mo", "Mo", "Mo", "Mo", "Mo", "Mo", "Mo", "Mo", "Mo", "Mo"], "cell": [[9.4533, 0.0, 0.0], [0.0, 9.964653, 0.0], [0.0, 0.0, 18.447028]], "positions": [[1.547263, 3.234428, 14.525893], [3.217308, 1.237401, 15.43537], [3.210719, 4.254461, 16.439098], [1.644641, 2.241461, 17.452542], [0.070227, 0.260115, 18.426277], [3.200557, 3.257152, 0.961593], [1.612415, 1.256674, 1.99499], [1.546697, 4.251484, 2.912825], [3.510764, 2.255736, 4.206362], [1.966635, 0.2851, 13.336845], [2.387333, 3.234627, 12.138078], [0.71474, 1.241401, 11.223776], [3.871297, 4.252198, 10.21696], [2.291411, 2.243872, 9.216641], [0.712632, 0.26055, 8.244558], [3.866871, 3.240468, 7.245882], [2.284292, 1.271252, 6.241921], [2.363495, 4.262779, 5.323642], [3.123238, 8.217672, 14.527281], [4.794046, 6.220644, 15.438817], [4.792219, 9.232064, 16.451017], [3.214924, 7.216177, 17.442542], [1.645836, 5.234234, 18.426335], [4.787952, 8.171291, 0.960721], [3.21332, 6.241063, 1.987409], [3.078039, 9.169217, 2.926814], [5.114753, 7.163483, 4.108419], [3.542958, 5.268177, 13.330595], [3.960766, 8.218111, 12.136052], [2.29083, 6.224148, 11.222467], [5.446884, 9.23363, 10.212336], [3.867455, 7.226772, 9.212682], [2.292131, 5.248271, 8.243384], [5.448029, 8.221772, 7.23129], [3.862914, 6.246933, 6.230709], [3.950926, 9.228119, 5.315975], [4.7017, 3.23014, 14.531967], [6.375128, 1.238228, 15.434069], [6.370452, 4.253522, 16.441503], [4.790682, 2.252068, 17.411642], [3.22174, 0.255425, 18.43008], [6.37412, 3.259151, 0.962512], [4.859205, 1.277698, 2.140268], [4.700018, 4.334417, 2.919475], [6.76808, 2.256658, 4.171506], [5.117716, 0.286898, 13.331381], [5.537846, 3.235284, 12.135508], [3.866307, 1.241591, 11.220985], [7.021158, 4.252439, 10.216575], [5.442247, 2.243456, 9.211256], [3.866548, 0.262693, 8.239286], [7.017594, 3.241907, 7.243409], [5.441594, 1.262226, 6.233374], [5.537099, 4.257412, 5.323199], [6.273932, 8.218241, 14.526835], [7.944992, 6.22257, 15.445235], [7.944713, 9.232278, 16.45623], [6.373357, 7.216274, 17.441527], [4.795121, 5.246788, 18.418599], [7.947688, 8.21292, 0.972513], [6.383116, 6.243719, 1.979606], [6.308772, 9.163546, 2.91238], [8.272781, 7.184543, 4.109514], [6.693254, 5.267429, 13.331568], [7.111327, 8.218869, 12.135823], [5.441374, 6.225519, 11.221525], [8.596613, 9.234325, 10.211721], [7.017246, 7.227224, 9.212047], [5.442349, 5.246082, 8.240985], [8.596611, 8.222806, 7.233223], [7.014954, 6.248635, 6.229681], [7.113326, 9.233848, 5.299385], [7.851775, 3.234563, 14.52553], [0.069779, 1.235759, 15.448283], [0.064756, 4.247176, 16.450645], [7.947445, 2.240923, 17.449798], [6.380672, 0.255034, 18.414688], [0.066929, 3.244779, 0.978616], [8.01124, 1.269758, 1.998928], [7.863953, 4.264159, 2.910292], [0.40272, 2.219721, 4.11681], [8.268333, 0.285464, 13.337105], [8.688283, 3.236097, 12.136274], [7.016893, 1.242042, 11.220538], [0.719416, 4.252053, 10.217256], [8.591702, 2.244041, 9.215672], [7.016657, 0.26357, 8.235281], [0.712644, 3.23975, 7.248582], [8.593124, 1.264916, 6.234973], [8.689586, 4.254255, 5.31234], [-0.032142, 8.211745, 14.51013], [1.641417, 6.224062, 15.446592], [1.642685, 9.233414, 16.458053], [0.068513, 7.234955, 17.442279], [7.949803, 5.239853, 18.423553], [1.639514, 8.211623, 0.97924], [0.071254, 6.242506, 1.985405], [-0.023721, 9.213529, 2.912164], [1.95535, 7.179979, 4.113187], [0.391971, 5.268801, 13.331482], [0.810335, 8.21782, 12.135547], [8.591847, 6.225342, 11.221862], [2.296471, 9.233882, 10.21191], [0.71495, 7.227116, 9.217001], [8.592549, 5.247796, 8.239873], [2.294519, 8.222804, 7.234637], [0.706667, 6.253804, 6.245188], [0.808596, 9.235955, 5.307944]]}, "relaxed_by_dft_angstrom": {"symbols": ["Mo", "Mo", "Mo", "Mo", "Mo", "Mo", "Mo", "Mo", "Mo", "Mo", "Mo", "Mo", "Mo", "Mo", "Mo", "Mo", "Mo", "Mo", "Mo", "Mo", "Mo", "Mo", "Mo", "Mo", "Mo", "Mo", "Mo", "Mo", "Mo", "Mo", "Mo", "Mo", "Mo", "Mo", "Mo", "Mo", "Mo", "Mo", "Mo", "Mo", "Mo", "Mo", "I", "Mo", "Mo", "Mo", "Mo", "Mo", "Mo", "Mo", "Mo", "Mo", "Mo", "Mo", "Mo", "Mo", "Mo", "Mo", "Mo", "Mo", "Mo", "Mo", "Mo", "Mo", "Mo", "Mo", "Mo", "Mo", "Mo", "Mo", "Mo", "Mo", "Mo", "Mo", "Mo", "Mo", "Mo", "Mo", "Mo", "Mo", "Mo", "Mo", "Mo", "Mo", "Mo", "Mo", "Mo", "Mo", "Mo", "Mo", "Mo", "Mo", "Mo", "Mo", "Mo", "Mo", "Mo", "Mo", "Mo", "Mo", "Mo", "Mo", "Mo", "Mo", "Mo", "Mo", "Mo", "Mo"], "cell": [[9.4533, 0.0, 0.0], [0.0, 9.964653, 0.0], [0.0, 0.0, 18.447028]], "positions": [[1.544543, 3.239172, 14.523644], [3.218377, 1.240521, 15.428282], [3.210398, 4.257461, 16.435229], [1.64029, 2.2462, 17.446441], [0.072537, 0.26954, 18.427172], [3.189097, 3.278957, 0.951192], [1.626949, 1.262428, 1.995477], [1.548963, 4.261027, 2.923846], [3.542457, 2.263549, 4.222841], [1.964138, 0.279479, 13.339336], [2.388825, 3.23148, 12.140343], [0.711742, 1.238607, 11.226861], [3.870416, 4.245664, 10.220831], [2.291588, 2.238315, 9.214511], [0.711178, 0.255815, 8.247635], [3.866392, 3.232854, 7.251213], [2.284385, 1.261909, 6.23267], [2.359715, 4.25508, 5.333234], [3.122213, 8.212758, 14.522587], [4.791932, 6.221834, 15.436754], [4.790415, 9.232135, 16.441888], [3.219771, 7.221369, 17.438669], [1.640965, 5.237474, 18.425249], [4.784978, 8.188656, 0.95849], [3.220832, 6.254438, 1.975242], [3.089532, 9.169981, 2.938576], [5.1326, 7.149297, 4.116663], [3.544071, 5.265615, 13.327733], [3.960599, 8.215417, 12.139038], [2.286043, 6.220996, 11.224645], [5.447435, 9.22754, 10.214019], [3.865438, 7.219875, 9.215698], [2.290032, 5.243465, 8.245858], [5.446982, 8.212959, 7.235911], [3.860896, 6.239773, 6.237057], [3.936395, 9.211138, 5.328821], [4.697887, 3.232312, 14.528981], [6.37521, 1.242829, 15.42639], [6.36863, 4.258187, 16.434942], [4.791671, 2.254349, 17.411718], [3.20697, 0.250232, 18.409603], [6.37027, 3.280531, 0.954658], [4.858564, 1.273702, 2.108436], [4.71796, 4.371981, 2.925065], [6.778883, 2.252095, 4.18152], [5.115456, 0.2841, 13.327388], [5.542362, 3.232231, 12.137864], [3.862219, 1.235505, 11.224164], [7.021353, 4.247217, 10.218845], [5.441841, 2.237563, 9.214332], [3.863875, 0.257356, 8.244861], [7.018516, 3.240293, 7.245802], [5.432518, 1.255491, 6.232929], [5.524071, 4.254494, 5.326689], [6.26794, 8.220482, 14.521548], [7.942174, 6.223014, 15.448095], [7.941678, 9.233275, 16.451912], [6.374125, 7.221646, 17.438464], [4.795393, 5.253925, 18.418845], [7.95039, 8.210527, 0.97812], [6.39031, 6.258291, 1.969742], [6.329876, 9.171398, 2.919546], [8.269197, 7.187198, 4.110356], [6.691663, 5.26919, 13.329023], [7.113205, 8.219203, 12.140208], [5.437682, 6.221463, 11.220658], [8.595837, 9.230888, 10.21502], [7.017076, 7.224144, 9.213294], [5.442213, 5.240362, 8.243033], [8.594154, 8.21744, 7.238923], [7.011729, 6.245992, 6.23046], [7.104785, 9.2394, 5.299337], [7.850504, 3.241011, 14.52502], [0.070583, 1.240211, 15.44595], [0.062712, 4.248184, 16.446747], [7.948007, 2.24507, 17.444379], [6.400732, 0.254069, 18.39435], [0.064964, 3.248843, 0.982353], [8.015152, 1.274087, 1.995761], [7.857728, 4.263975, 2.92166], [0.411711, 2.222849, 4.124171], [8.260095, 0.291019, 13.344217], [8.69097, 3.235844, 12.138377], [7.01375, 1.236652, 11.218535], [0.718232, 4.248982, 10.220364], [8.591983, 2.238282, 9.21729], [7.013876, 0.260141, 8.236079], [0.713807, 3.233781, 7.250117], [8.587012, 1.262794, 6.236059], [8.689666, 4.253342, 5.313523], [-0.03245, 8.213018, 14.508022], [1.6383, 6.222837, 15.449553], [1.637931, 9.237668, 16.45057], [0.071244, 7.237794, 17.44141], [7.949219, 5.24143, 18.421613], [1.636115, 8.209768, 0.981085], [0.076842, 6.24326, 1.98151], [-0.01094, 9.212451, 2.915728], [1.960843, 7.179474, 4.107441], [0.390553, 5.270596, 13.324921], [0.806301, 8.216739, 12.13919], [8.587224, 6.221236, 11.220532], [2.296102, 9.230446, 10.2136], [0.71256, 7.2217, 9.218896], [8.590935, 5.242692, 8.241587], [2.288691, 8.217969, 7.23895], [0.706561, 6.248692, 6.244231], [0.805448, 9.230824, 5.313937]]}}, {"cell": "clean Σ5(210) tilt boundary", "k_mesh": [4, 5, 2], "energy_eV": -417259.3642981963, "stress_GPa": [[2.1112, -0.0, -0.0], [-0.0, 2.8849, 0.6803], [-0.0, 0.6803, 0.0646]], "total_site_moment_bohr_magnetons": 0.0, "start_made_by": "relaxation in the learned potential PET-OMat", "start_angstrom": {"symbols": ["Mo", "Mo", "Mo", "Mo", "Mo", "Mo", "Mo", "Mo", "Mo", "Mo", "Mo", "Mo", "Mo", "Mo", "Mo", "Mo", "Mo", "Mo", "Mo", "Mo", "Mo", "Mo", "Mo", "Mo", "Mo", "Mo", "Mo", "Mo", "Mo", "Mo", "Mo", "Mo", "Mo", "Mo", "Mo", "Mo", "Mo", "Mo", "Mo", "Mo", "Mo", "Mo", "Mo", "Mo", "Mo", "Mo", "Mo", "Mo", "Mo", "Mo", "Mo", "Mo", "Mo", "Mo", "Mo", "Mo", "Mo", "Mo", "Mo", "Mo", "Mo", "Mo", "Mo", "Mo", "Mo", "Mo", "Mo", "Mo", "Mo", "Mo", "Mo", "Mo", "Mo", "Mo", "Mo", "Mo", "Mo", "Mo", "Mo", "Mo", "Mo", "Mo", "Mo", "Mo"], "cell": [[9.4533, 0.0, 0.0], [0.0, 7.046074, -0.0], [0.0, -3.053299, 20.233088]], "positions": [[2.997783, 3.640136, 15.778866], [1.420515, 1.489416, 16.31053], [2.972782, -0.55738, 17.06934], [1.408091, 4.330616, 17.81642], [2.986838, 2.212335, 18.487894], [1.411616, 0.116367, 19.184777], [2.984653, -1.9943, 19.892651], [1.409103, 5.977842, 0.371061], [2.987166, 3.867176, 1.078935], [1.411288, 1.771207, 1.775817], [2.983641, -0.347074, 2.447291], [1.397232, 4.540922, 3.194372], [2.996065, 2.494126, 3.953182], [1.422233, 0.343406, 4.484846], [1.345103, -1.209489, 15.034734], [1.476311, 3.193314, 13.77445], [9.368434, 0.974636, 13.608447], [1.586668, -1.137845, 12.573951], [9.403434, 3.758377, 11.776877], [1.529087, 1.619054, 11.233586], [9.423526, -0.430827, 10.546249], [1.545776, 4.414369, 9.717463], [9.406837, 2.364488, 9.030125], [1.525684, 0.225165, 8.486834], [0.011118, 5.121387, 7.689761], [1.490684, 3.008906, 6.655264], [9.354061, 0.790228, 6.489261], [2.920653, 5.193031, 5.228978], [6.148883, 3.640136, 15.778866], [4.571615, 1.489416, 16.31053], [6.123882, -0.55738, 17.06934], [4.559191, 4.330616, 17.81642], [6.137938, 2.212335, 18.487894], [4.562716, 0.116367, 19.184777], [6.135753, -1.9943, 19.892651], [4.560203, 5.977842, 0.371061], [6.138266, 3.867176, 1.078935], [4.562388, 1.771207, 1.775817], [6.134741, -0.347074, 2.447291], [4.548332, 4.540922, 3.194372], [6.147165, 2.494126, 3.953182], [4.573333, 0.343406, 4.484846], [4.496203, -1.209489, 15.034734], [4.627411, 3.193314, 13.77445], [3.066234, 0.974636, 13.608447], [4.737768, -1.137845, 12.573951], [3.101234, 3.758377, 11.776877], [4.680187, 1.619054, 11.233586], [3.121326, -0.430827, 10.546249], [4.696876, 4.414369, 9.717463], [3.104637, 2.364488, 9.030125], [4.676784, 0.225165, 8.486834], [3.162218, 5.121387, 7.689761], [4.641784, 3.008906, 6.655264], [3.051861, 0.790228, 6.489261], [6.071753, 5.193031, 5.228978], [9.299983, 3.640136, 15.778866], [7.722715, 1.489416, 16.31053], [9.274982, -0.55738, 17.06934], [7.710291, 4.330616, 17.81642], [9.289038, 2.212335, 18.487894], [7.713816, 0.116367, 19.184777], [9.286853, -1.9943, 19.892651], [7.711303, 5.977842, 0.371061], [9.289366, 3.867176, 1.078935], [7.713488, 1.771207, 1.775817], [9.285841, -0.347074, 2.447291], [7.699432, 4.540922, 3.194372], [9.298265, 2.494126, 3.953182], [7.724433, 0.343406, 4.484846], [7.647303, -1.209489, 15.034734], [7.778511, 3.193314, 13.77445], [6.217334, 0.974636, 13.608447], [7.888868, -1.137845, 12.573951], [6.252334, 3.758377, 11.776877], [7.831287, 1.619054, 11.233586], [6.272426, -0.430827, 10.546249], [7.847976, 4.414369, 9.717463], [6.255737, 2.364488, 9.030125], [7.827884, 0.225165, 8.486834], [6.313318, 5.121387, 7.689761], [7.792884, 3.008906, 6.655264], [6.202961, 0.790228, 6.489261], [9.222853, 5.193031, 5.228978]]}, "relaxed_by_dft_angstrom": {"symbols": ["Mo", "Mo", "Mo", "Mo", "Mo", "Mo", "Mo", "Mo", "Mo", "Mo", "Mo", "Mo", "Mo", "Mo", "Mo", "Mo", "Mo", "Mo", "Mo", "Mo", "Mo", "Mo", "Mo", "Mo", "Mo", "Mo", "Mo", "Mo", "Mo", "Mo", "Mo", "Mo", "Mo", "Mo", "Mo", "Mo", "Mo", "Mo", "Mo", "Mo", "Mo", "Mo", "Mo", "Mo", "Mo", "Mo", "Mo", "Mo", "Mo", "Mo", "Mo", "Mo", "Mo", "Mo", "Mo", "Mo", "Mo", "Mo", "Mo", "Mo", "Mo", "Mo", "Mo", "Mo", "Mo", "Mo", "Mo", "Mo", "Mo", "Mo", "Mo", "Mo", "Mo", "Mo", "Mo", "Mo", "Mo", "Mo", "Mo", "Mo", "Mo", "Mo", "Mo", "Mo"], "cell": [[9.4533, 0.0, 0.0], [0.0, 7.046074, 0.0], [0.0, -3.053299, 20.233088]], "positions": [[2.954539, 3.603822, 15.80185], [1.395892, 1.450351, 16.31299], [2.915157, -0.58458, 17.067866], [1.364966, 4.325785, 17.814678], [2.950247, 2.198098, 18.488725], [1.375812, 0.106427, 19.184645], [2.944017, -1.994581, 19.902513], [1.368467, 5.978123, 0.361198], [2.951362, 3.877115, 1.079066], [1.374697, 1.785444, 1.774987], [2.940516, -0.342243, 2.449033], [1.339607, 4.568123, 3.195846], [2.971442, 2.533191, 3.950722], [1.378989, 0.37972, 4.461862], [1.226199, -1.214053, 15.004457], [1.498674, 3.257589, 13.785637], [9.393061, 1.011698, 13.588055], [1.709827, -1.13447, 12.574357], [9.481789, 3.753177, 11.771745], [1.596245, 1.622353, 11.228971], [9.508416, -0.436899, 10.548384], [1.630666, 4.420441, 9.715327], [9.473995, 2.361189, 9.034741], [1.604039, 0.230365, 8.491966], [0.134277, 5.118012, 7.689355], [1.515311, 2.971844, 6.675657], [9.376424, 0.725953, 6.478075], [2.801749, 5.197595, 5.259254], [6.105639, 3.603822, 15.80185], [4.546992, 1.450351, 16.31299], [6.066257, -0.58458, 17.067866], [4.516066, 4.325785, 17.814678], [6.101347, 2.198098, 18.488725], [4.526912, 0.106427, 19.184645], [6.095117, -1.994581, 19.902513], [4.519567, 5.978123, 0.361198], [6.102462, 3.877115, 1.079066], [4.525797, 1.785444, 1.774987], [6.091616, -0.342243, 2.449033], [4.490707, 4.568123, 3.195846], [6.122542, 2.533191, 3.950722], [4.530089, 0.37972, 4.461862], [4.377299, -1.214053, 15.004457], [4.649774, 3.257589, 13.785637], [3.090861, 1.011698, 13.588055], [4.860927, -1.13447, 12.574357], [3.179589, 3.753177, 11.771745], [4.747345, 1.622353, 11.228971], [3.206216, -0.436899, 10.548384], [4.781766, 4.420441, 9.715327], [3.171795, 2.361189, 9.034741], [4.755139, 0.230365, 8.491966], [3.285377, 5.118012, 7.689355], [4.666411, 2.971844, 6.675657], [3.074224, 0.725953, 6.478075], [5.952849, 5.197595, 5.259254], [9.256739, 3.603822, 15.80185], [7.698092, 1.450351, 16.31299], [9.217357, -0.58458, 17.067866], [7.667166, 4.325785, 17.814678], [9.252447, 2.198098, 18.488725], [7.678012, 0.106427, 19.184645], [9.246217, -1.994581, 19.902513], [7.670667, 5.978123, 0.361198], [9.253562, 3.877115, 1.079066], [7.676897, 1.785444, 1.774987], [9.242716, -0.342243, 2.449033], [7.641807, 4.568123, 3.195846], [9.273642, 2.533191, 3.950722], [7.681189, 0.37972, 4.461862], [7.528399, -1.214053, 15.004457], [7.800874, 3.257589, 13.785637], [6.241961, 1.011698, 13.588055], [8.012027, -1.13447, 12.574357], [6.330689, 3.753177, 11.771745], [7.898445, 1.622353, 11.228971], [6.357316, -0.436899, 10.548384], [7.932866, 4.420441, 9.715327], [6.322895, 2.361189, 9.034741], [7.906239, 0.230365, 8.491966], [6.436477, 5.118012, 7.689355], [7.817511, 2.971844, 6.675657], [6.225324, 0.725953, 6.478075], [9.103949, 5.197595, 5.259254]]}}, {"cell": "Σ5(210) tilt boundary with one I", "site": "in place of one Mo, 0.2 Å from site 3, 12 neighbours at 2.62–3.46 Å and the next at 3.87", "energy_from_the_grain_eV": -2.3, "k_mesh": [4, 5, 2], "energy_eV": -419818.1895839273, "stress_GPa": [[0.788, -0.0363, 0.6797], [-0.0363, 1.5902, 0.8755], [0.6797, 0.8755, -2.3222]], "total_site_moment_bohr_magnetons": 0.0, "start_made_by": "relaxation in the learned potential PET-OMat", "start_angstrom": {"symbols": ["Mo", "Mo", "Mo", "Mo", "Mo", "Mo", "Mo", "Mo", "Mo", "Mo", "Mo", "Mo", "Mo", "Mo", "Mo", "Mo", "Mo", "Mo", "Mo", "Mo", "Mo", "Mo", "Mo", "Mo", "Mo", "Mo", "Mo", "Mo", "Mo", "Mo", "Mo", "Mo", "Mo", "Mo", "Mo", "Mo", "Mo", "Mo", "Mo", "Mo", "Mo", "Mo", "Mo", "Mo", "Mo", "Mo", "Mo", "Mo", "Mo", "Mo", "Mo", "Mo", "Mo", "Mo", "Mo", "I", "Mo", "Mo", "Mo", "Mo", "Mo", "Mo", "Mo", "Mo", "Mo", "Mo", "Mo", "Mo", "Mo", "Mo", "Mo", "Mo", "Mo", "Mo", "Mo", "Mo", "Mo", "Mo", "Mo", "Mo", "Mo", "Mo", "Mo", "Mo"], "cell": [[9.4533, 0.0, 0.0], [0.0, 7.046074, 0.0], [0.0, -3.053299, 20.233088]], "positions": [[2.978128, 3.671036, 15.785779], [1.419103, 1.512146, 16.317895], [2.954479, -0.512786, 17.054054], [1.398367, 4.398321, 17.799239], [2.981466, 2.276205, 18.477954], [1.409609, 0.182451, 19.155783], [2.979586, -1.906584, 19.882], [1.404905, 6.075424, 0.318363], [2.984456, 3.956567, 1.049171], [1.41097, 1.88496, 1.754302], [2.979664, -0.253939, 2.417886], [1.390906, 4.683082, 3.067947], [3.015884, 2.618599, 3.972243], [1.411117, 0.503857, 4.419618], [1.296402, -1.198525, 15.014218], [1.484685, 3.185356, 13.797438], [9.359508, 0.927494, 13.555554], [1.626355, -1.224374, 12.575462], [9.446351, 3.6572, 11.796235], [1.54545, 1.52687, 11.243382], [9.451285, -0.535396, 10.557327], [1.567446, 4.317205, 9.732085], [9.425312, 2.24495, 9.057585], [1.555075, 0.114343, 8.488478], [0.007969, 5.001519, 7.69775], [1.490952, 2.884351, 6.757451], [9.355251, 0.611726, 6.476807], [2.6386, 5.179503, 5.259034], [6.1267, 3.679973, 15.783365], [4.56769, 1.517243, 16.328464], [6.106563, -0.511344, 17.056075], [4.549512, 4.400417, 17.797537], [6.133552, 2.282817, 18.479117], [4.562233, 0.187093, 19.168838], [6.13013, -1.909089, 19.891275], [4.550588, 6.070037, 0.332984], [6.136057, 3.970876, 1.04746], [4.557819, 1.892727, 1.757004], [6.131351, -0.230324, 2.38336], [4.534951, 4.687664, 3.153623], [6.152778, 2.555213, 3.893238], [4.548326, 0.447781, 4.406794], [4.4514, -1.190757, 14.997189], [4.628665, 3.193634, 13.804782], [3.0715, 0.927344, 13.556115], [4.774458, -1.232609, 12.560104], [3.122591, 3.657696, 11.7975], [4.697044, 1.52439, 11.268579], [3.143388, -0.534733, 10.559914], [4.712961, 4.321842, 9.768254], [3.119881, 2.24632, 9.060166], [4.701557, 0.134428, 8.513617], [3.208632, 5.005798, 7.709041], [4.610928, 2.839184, 6.805655], [3.079794, 0.622745, 6.477949], [6.055168, 5.178526, 5.316289], [9.275979, 3.669184, 15.78629], [7.722008, 1.516272, 16.327053], [9.259143, -0.512633, 17.055325], [7.699939, 4.399807, 17.797752], [9.286052, 2.275756, 18.478391], [7.708746, 0.186848, 19.16774], [9.280883, -1.906284, 19.881554], [7.711766, 6.069955, 0.331528], [9.289278, 3.956442, 1.049737], [7.716771, 1.892389, 1.754599], [9.283772, -0.253023, 2.415372], [7.692444, 4.687545, 3.144652], [9.292608, 2.615171, 3.974697], [7.72902, 0.455935, 4.406118], [7.600429, -1.191855, 14.999578], [7.793372, 3.194757, 13.804115], [6.212489, 0.938814, 14.019597], [7.935282, -1.229555, 12.560081], [6.284932, 3.647983, 11.809959], [7.849814, 1.524262, 11.266807], [6.297527, -0.527357, 10.586884], [7.873917, 4.321122, 9.766728], [6.272679, 2.24588, 9.089644], [7.861261, 0.130979, 8.512165], [6.330219, 5.043297, 7.881741], [7.831595, 2.834813, 6.810033], [6.216584, 0.69047, 6.4829], [9.437038, 5.180885, 5.241309]]}, "relaxed_by_dft_angstrom": {"symbols": ["Mo", "Mo", "Mo", "Mo", "Mo", "Mo", "Mo", "Mo", "Mo", "Mo", "Mo", "Mo", "Mo", "Mo", "Mo", "Mo", "Mo", "Mo", "Mo", "Mo", "Mo", "Mo", "Mo", "Mo", "Mo", "Mo", "Mo", "Mo", "Mo", "Mo", "Mo", "Mo", "Mo", "Mo", "Mo", "Mo", "Mo", "Mo", "Mo", "Mo", "Mo", "Mo", "Mo", "Mo", "Mo", "Mo", "Mo", "Mo", "Mo", "Mo", "Mo", "Mo", "Mo", "Mo", "Mo", "I", "Mo", "Mo", "Mo", "Mo", "Mo", "Mo", "Mo", "Mo", "Mo", "Mo", "Mo", "Mo", "Mo", "Mo", "Mo", "Mo", "Mo", "Mo", "Mo", "Mo", "Mo", "Mo", "Mo", "Mo", "Mo", "Mo", "Mo", "Mo"], "cell": [[9.4533, 0.0, 0.0], [0.0, 7.046074, 0.0], [0.0, -3.053299, 20.233088]], "positions": [[2.942946, 3.697066, 15.773173], [1.384027, 1.541952, 16.318051], [2.92671, -0.492417, 17.04305], [1.36917, 4.410638, 17.790284], [2.957453, 2.287524, 18.471728], [1.388782, 0.196458, 19.153454], [2.961254, -1.899004, 19.869797], [1.388873, 6.086523, 0.317007], [2.971383, 3.958478, 1.050479], [1.403595, 1.881566, 1.748177], [2.973825, -0.257226, 2.410282], [1.404503, 4.672514, 3.075323], [3.012748, 2.600669, 3.960382], [1.429083, 0.482924, 4.418913], [1.241688, -1.178085, 15.021202], [1.466161, 3.163411, 13.784141], [9.365328, 0.91795, 13.598318], [1.702605, -1.252606, 12.598298], [9.463004, 3.637603, 11.78525], [1.563695, 1.489779, 11.253362], [9.491167, -0.553124, 10.563225], [1.585876, 4.297067, 9.754199], [9.449069, 2.226337, 9.054077], [1.566354, 0.096662, 8.490578], [0.026891, 4.996537, 7.701944], [1.519643, 2.909115, 6.772774], [9.374264, 0.628761, 6.47943], [2.651316, 5.201306, 5.282223], [6.096414, 3.719456, 15.765638], [4.535624, 1.550692, 16.322651], [6.075813, -0.487517, 17.046371], [4.518582, 4.410018, 17.787899], [6.10487, 2.301468, 18.468229], [4.5405, 0.196379, 19.166535], [6.112989, -1.900542, 19.877797], [4.53294, 6.079268, 0.32906], [6.120229, 3.97358, 1.035641], [4.550995, 1.893839, 1.753542], [6.135918, -0.23676, 2.380827], [4.525658, 4.675931, 3.140373], [6.146334, 2.551457, 3.867528], [4.56349, 0.441666, 4.416587], [4.387174, -1.176928, 15.009155], [4.611414, 3.180115, 13.794968], [3.071829, 0.921174, 13.610283], [4.863454, -1.25978, 12.599936], [3.147159, 3.630829, 11.787914], [4.714142, 1.488659, 11.270826], [3.176237, -0.551043, 10.582398], [4.73486, 4.307323, 9.77314], [3.145261, 2.228106, 9.069613], [4.70711, 0.101038, 8.508794], [3.160189, 5.003593, 7.761409], [4.648717, 2.871843, 6.843664], [3.107139, 0.675778, 6.481851], [6.111641, 5.22358, 5.27417], [9.244306, 3.699064, 15.769593], [7.682786, 1.549037, 16.325526], [9.225026, -0.487869, 17.04649], [7.670212, 4.411807, 17.791121], [9.257979, 2.289246, 18.472518], [7.684637, 0.198276, 19.161889], [9.267509, -1.896888, 19.866461], [7.696479, 6.08103, 0.321323], [9.274636, 3.960141, 1.050903], [7.702737, 1.892153, 1.743981], [9.293188, -0.25123, 2.397493], [7.709407, 4.677308, 3.113738], [9.296728, 2.587636, 3.966532], [7.7653, 0.467798, 4.410411], [7.561517, -1.183724, 15.021308], [7.775404, 3.154714, 13.795253], [6.205195, 0.932481, 14.021204], [8.007232, -1.249222, 12.577073], [6.308911, 3.611912, 11.80218], [7.875346, 1.48508, 11.262452], [6.336664, -0.559421, 10.604614], [7.892235, 4.298316, 9.767727], [6.294221, 2.22354, 9.095128], [7.859203, 0.08428, 8.50313], [6.300103, 5.038527, 7.879408], [7.872337, 2.849132, 6.839469], [6.238804, 0.77315, 6.486049], [9.454847, 5.176437, 5.198784]]}}, {"cell": "Σ5(210) tilt boundary with one I", "site": "in place of one Mo, 0.2 Å from site 4, 12 neighbours at 2.60–3.38 Å and the next at 3.87", "energy_from_the_grain_eV": -2.088, "k_mesh": [4, 5, 2], "energy_eV": -419817.9552579466, "stress_GPa": [[0.846, -0.0141, 0.3956], [-0.0141, 1.4171, -0.5245], [0.3956, -0.5245, -2.6572]], "total_site_moment_bohr_magnetons": 0.0, "start_made_by": "relaxation in the learned potential PET-OMat", "start_angstrom": {"symbols": ["Mo", "Mo", "Mo", "Mo", "Mo", "Mo", "Mo", "Mo", "Mo", "Mo", "Mo", "Mo", "Mo", "Mo", "Mo", "Mo", "Mo", "Mo", "Mo", "Mo", "Mo", "Mo", "Mo", "Mo", "I", "Mo", "Mo", "Mo", "Mo", "Mo", "Mo", "Mo", "Mo", "Mo", "Mo", "Mo", "Mo", "Mo", "Mo", "Mo", "Mo", "Mo", "Mo", "Mo", "Mo", "Mo", "Mo", "Mo", "Mo", "Mo", "Mo", "Mo", "Mo", "Mo", "Mo", "Mo", "Mo", "Mo", "Mo", "Mo", "Mo", "Mo", "Mo", "Mo", "Mo", "Mo", "Mo", "Mo", "Mo", "Mo", "Mo", "Mo", "Mo", "Mo", "Mo", "Mo", "Mo", "Mo", "Mo", "Mo", "Mo", "Mo", "Mo", "Mo"], "cell": [[9.4533, 0.0, 0.0], [0.0, 7.046074, 0.0], [0.0, -3.053299, 20.233088]], "positions": [[2.991716, 3.575962, 15.835185], [1.434394, 1.41707, 16.31228], [2.975952, -0.636729, 17.100193], [1.414867, 4.271625, 17.835079], [2.997726, 2.135671, 18.492237], [1.424134, 0.042068, 19.19011], [2.995215, -2.071772, 19.915247], [1.420215, 5.897852, 0.359846], [3.004483, 3.79376, 1.073366], [1.424334, 1.692372, 1.766884], [2.993931, -0.43261, 2.452058], [1.409009, 4.475367, 3.170103], [3.013446, 2.423255, 3.935189], [1.417326, 0.273519, 4.466819], [1.332164, -1.199796, 15.039553], [1.47727, 3.347083, 13.814445], [9.36039, 1.0886, 13.575301], [1.594776, -1.021051, 12.62058], [9.414082, 3.884805, 11.825045], [1.529014, 1.758446, 11.261089], [9.420615, -0.28022, 10.640137], [1.542746, 4.563336, 9.775512], [9.402858, 2.43669, 9.097968], [1.554542, 0.370697, 8.563643], [0.005618, 5.171941, 7.659508], [1.534635, 2.936241, 6.18559], [9.358094, 0.77189, 6.483635], [2.883355, 5.124066, 5.279281], [6.13988, 3.575962, 15.835185], [4.584474, 1.41669, 16.313536], [6.126882, -0.636729, 17.100193], [4.565925, 4.272549, 17.835846], [6.147228, 2.135671, 18.492237], [4.573268, 0.044448, 19.196295], [6.141622, -2.071772, 19.915247], [4.568418, 5.895341, 0.368359], [6.142053, 3.79376, 1.073366], [4.572477, 1.693642, 1.775926], [6.137919, -0.43261, 2.452058], [4.551417, 4.472654, 3.212767], [6.155503, 2.423255, 3.935189], [4.565798, 0.269936, 4.488388], [4.490074, -1.196716, 15.033225], [4.631444, 3.343381, 13.823245], [3.057911, 1.09673, 13.601887], [4.732268, -1.026007, 12.607557], [3.113676, 3.858112, 11.807052], [4.676208, 1.739654, 11.256243], [3.121553, -0.318855, 10.590849], [4.693965, 4.538318, 9.796081], [3.09116, 2.474491, 9.031583], [4.687432, 0.368594, 8.538675], [3.296414, 5.205117, 7.755043], [4.63374, 3.015849, 6.769722], [3.047692, 0.71445, 6.486699], [6.096793, 5.124066, 5.279281], [9.292448, 3.572273, 15.839839], [7.734554, 1.41707, 16.31228], [9.278067, -0.635156, 17.102345], [7.716983, 4.271625, 17.835079], [9.299127, 2.133745, 18.492845], [7.722403, 0.042068, 19.19011], [9.295068, -2.071197, 19.901969], [7.716621, 5.897852, 0.359846], [9.299918, 3.792945, 1.066162], [7.720621, 1.692372, 1.766884], [9.292575, -0.429908, 2.42644], [7.693826, 4.475367, 3.170103], [9.311124, 2.410513, 3.894997], [7.71427, 0.273519, 4.466819], [7.647984, -1.199796, 15.039553], [7.785618, 3.347083, 13.814445], [6.20957, 1.09673, 13.601887], [7.869761, -1.021051, 12.62058], [6.261188, 3.858112, 11.807052], [7.823402, 1.758446, 11.261089], [6.266378, -0.318855, 10.590849], [7.845184, 4.563336, 9.775512], [6.261256, 2.474491, 9.031583], [7.820322, 0.370697, 8.563643], [6.168122, 5.205117, 7.755043], [7.732845, 2.936241, 6.18559], [6.215197, 0.71445, 6.486699], [9.216724, 5.146194, 5.100897]]}, "relaxed_by_dft_angstrom": {"symbols": ["Mo", "Mo", "Mo", "Mo", "Mo", "Mo", "Mo", "Mo", "Mo", "Mo", "Mo", "Mo", "Mo", "Mo", "Mo", "Mo", "Mo", "Mo", "Mo", "Mo", "Mo", "Mo", "Mo", "Mo", "I", "Mo", "Mo", "Mo", "Mo", "Mo", "Mo", "Mo", "Mo", "Mo", "Mo", "Mo", "Mo", "Mo", "Mo", "Mo", "Mo", "Mo", "Mo", "Mo", "Mo", "Mo", "Mo", "Mo", "Mo", "Mo", "Mo", "Mo", "Mo", "Mo", "Mo", "Mo", "Mo", "Mo", "Mo", "Mo", "Mo", "Mo", "Mo", "Mo", "Mo", "Mo", "Mo", "Mo", "Mo", "Mo", "Mo", "Mo", "Mo", "Mo", "Mo", "Mo", "Mo", "Mo", "Mo", "Mo", "Mo", "Mo", "Mo", "Mo"], "cell": [[9.4533, 0.0, 0.0], [0.0, 7.046074, 0.0], [0.0, -3.053299, 20.233088]], "positions": [[2.9738, 3.543252, 15.841377], [1.417896, 1.386061, 16.303774], [2.925044, -0.668961, 17.099922], [1.386204, 4.24712, 17.83858], [2.973139, 2.104642, 18.487986], [1.402024, 0.01242, 19.183922], [2.971371, -2.102144, 19.905463], [1.397277, 5.86792, 0.357587], [2.977666, 3.757464, 1.067319], [1.401789, 1.65112, 1.766786], [2.981156, -0.461991, 2.440983], [1.397996, 4.435847, 3.164874], [2.984926, 2.36655, 3.924058], [1.418382, 0.209577, 4.489508], [1.228061, -1.214078, 15.021091], [1.509834, 3.363417, 13.828975], [9.380429, 1.122529, 13.575689], [1.666851, -0.981339, 12.605387], [9.453916, 3.934096, 11.852343], [1.56261, 1.808954, 11.273769], [9.464405, -0.252652, 10.638233], [1.604669, 4.610519, 9.785732], [9.441681, 2.490973, 9.136061], [1.565876, 0.424039, 8.565349], [-0.007184, 5.217674, 7.675202], [1.534876, 2.970109, 6.12359], [9.351569, 0.865246, 6.487304], [2.971155, 5.10119, 5.203996], [6.122271, 3.549646, 15.84077], [4.567969, 1.388631, 16.302205], [6.078058, -0.667404, 17.104563], [4.535377, 4.24674, 17.84125], [6.124834, 2.106544, 18.488258], [4.549038, 0.016275, 19.186151], [6.115208, -2.103975, 19.909435], [4.549226, 5.864659, 0.362117], [6.120387, 3.758934, 1.070019], [4.55517, 1.654582, 1.767471], [6.127163, -0.464771, 2.45266], [4.553389, 4.435775, 3.186993], [6.145894, 2.372418, 3.930906], [4.563485, 0.235942, 4.499121], [4.386917, -1.20691, 15.032242], [4.649173, 3.358689, 13.835412], [3.079841, 1.112607, 13.587212], [4.797805, -0.985593, 12.617063], [3.148388, 3.904381, 11.807211], [4.708818, 1.782393, 11.263828], [3.174084, -0.283375, 10.590359], [4.735634, 4.580004, 9.783896], [3.114466, 2.518678, 9.033816], [4.71386, 0.39904, 8.554803], [3.374415, 5.251022, 7.693832], [4.655915, 3.06485, 6.778898], [3.038824, 0.755081, 6.504584], [6.041305, 5.115934, 5.276434], [9.276491, 3.540929, 15.851486], [7.718571, 1.393147, 16.302223], [9.231498, -0.66342, 17.101299], [7.688081, 4.248056, 17.840675], [9.27463, 2.104143, 18.492703], [7.698764, 0.013784, 19.187745], [9.270323, -2.103129, 19.892456], [7.697588, 5.86793, 0.360397], [9.274736, 3.759006, 1.062955], [7.702859, 1.651523, 1.769594], [9.278646, -0.460353, 2.419762], [7.69815, 4.436994, 3.168503], [9.290762, 2.356929, 3.882061], [7.717343, 0.196915, 4.492551], [7.547338, -1.200753, 15.043114], [7.804048, 3.379347, 13.836403], [6.226939, 1.128358, 13.612948], [7.94269, -0.972356, 12.631496], [6.293466, 3.901576, 11.821983], [7.865823, 1.812379, 11.291625], [6.30435, -0.271277, 10.618377], [7.875196, 4.615257, 9.835333], [6.293777, 2.500464, 9.047447], [7.831125, 0.454272, 8.581377], [6.251167, 5.250269, 7.803347], [7.68604, 2.980984, 6.081755], [6.201811, 0.740972, 6.499931], [9.274713, 5.142103, 5.081837]]}}], "run_times": ["r²SCAN equation of state in the DFT code (1 atoms): 13 s on 16 vCPUs (Intel Xeon).", "vibrations with the learned potential PET-OMat (128 atoms): 84 s on 16 vCPUs (AMD EPYC).", "search for sites, and vibrations, with the learned potential PET-OMat, 4 runs (84 to 128 atoms): 105 to 186 s each on 16 vCPUs (AMD EPYC).", "r²SCAN relaxation, 9 runs (84 to 128 atoms): 46 to 2,620 s each on 16 vCPUs (AMD EPYC, Intel Xeon).", "search for the boundary's structure with the learned potential PET-OMat, 3 runs (84 to 108 atoms): 34 to 50 s each on 16 vCPUs (AMD EPYC).", "r²SCAN relaxation, 4 runs (96 atoms): 144 to 502 s each on 60 vCPUs (AMD EPYC)."]}